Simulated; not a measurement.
{"material": "Tl in Cu at 650 K", "family": "solutes at the grain boundaries of a chip's metals", "design": {"metal": "Cu", "solute": "Tl", "kelvin": 650}, "subject": "A solute's segregation to high-angle grain boundaries of a metal", "method": "The DFT code: r²SCAN with PAW at 420 eV and Gaussian smearing of 0.2 eV, extrapolated to none, with spin where the host is Ni, and a starting spin on solutes that may keep one. One solute lies in a cube of 108 atoms, or at one of three high-angle boundaries in a periodic bicrystal of 88 to 100. The learned potential PET-OMat (or PET-MAD, for O and F in Ni) picks up to four sites at each, and DFT relaxes them. The boundaries' widths, the harmonic vibrations and the thermal expansion come from such a potential. White and Coghlan's isotherm combines the sites. Each energy is corrected, from DFT's stress, for the strain that the cell would release if the grain could swell or the boundary widen. The boundary's stiffness is the potential's.", "check_against_measurements": {"summary": "Fourteen pairs, eleven in Cu or Ni and one each in Al, Pt and Nb, were compared with tracer diffusion, Auger spectra, microanalysis and boundary energies (among them Divinski and co-workers' on Ag, Bi, Ge and Ni in Cu), whose methods can differ by 0.3 eV, and by 0.9 for Fe in Cu. The change between two solutes, which was tested only in Cu and Ni, was 0.28 eV off, against 0.46 for predicting no change (in Cu alone, 0.27 against 0.34), with 17 of 18 large changes in the right direction, and our values were on average 0.2 eV too strong, and up to 0.5, or 0.7 for Co in Nb, a metal that isn't offered because one of our boundaries in it is unsound. The measured values were about 0.6 of ours, so the error grows with the strength, and none stronger than −1.1 eV was checked outside Fe. In Fe, which isn't offered, ten pairs did worse than predicting no change (0.55 against 0.35). Six more pairs, whose measurements are probably only bounds, came out 0.2 to 0.7 eV stronger than those, and nothing checks a solute in Ag, the deepest site or the added volume. The clean boundaries' energies, which the reports print, failed a check against hot metals (0.92 J/m² in Cu, against 0.63).", "properties": {"free energy of segregation to the boundaries": {"bar": "missed, with an error in a change of 0.28 eV on the fourteen pairs that we picked after seeing the measurements and before calculating, which is just at the bar and beats the 0.46 of predicting no change, and of 0.47 eV, with 12 of 18 large changes in the right direction, under the rules as first written, where predicting no change gives 0.39", "least_change_taken_as_resolved": "0.55 eV"}}, "failed": {"a clean boundary's energy": "an error in a change of 0.60 in the logarithm, against a bar of 0.30 and 0.50 for predicting no change"}}, "limits": "Three ordered boundaries stand for a polycrystal's. The sites fill independently, so solutes neither attract nor repel one another, beyond their own images 7 to 10 Å away. Whether the solute would dissolve or precipitate isn't tested. A site is set aside if the boundary rebuilds around it and stays so without the solute. In the small cell one grain can slide about 1 Å towards a solute. Such sites are kept, and their number is rough. A solute with no preference comes out near −0.05 eV, since the sites that are counted can make several monolayers. A solute with spin starts from one state in each cell, and no lower one is sought. In test cells of non-magnetic metals, of which only Cu's had a grain boundary, other starts lowered none by more than 0.13 eV, except Co in Au (0.7 eV).", "values": [{"property": "volume that one dissolved atom adds", "value": 12.221, "unit": "Å³"}, {"property": "free energy of segregation to the boundaries", "value": -0.71, "unit": "eV"}, {"property": "segregation energy at the deepest site that was calculated", "value": -1.126, "unit": "eV"}], "free_energy_of_segregation_eV_by_kelvin": {"400": -0.75, "500": -0.734, "600": -0.718, "700": -0.702, "800": -0.687, "900": -0.672}, "report": "Cu is fcc here, with a = 3.577 Å and a bulk modulus of 163 GPa.\nIn the grain, Tl (in place of one Cu, 12 neighbours at 2.64 Å and the next at 3.59) changes the volume by +12.22 Å³, or +107% of one Cu atom's. The learned potential PET-OMat relaxed that cell, and r²SCAN's forces on it were too small to ask for a further step.\nThe energy to move one Tl from the grain to each site, without vibrations, so that a negative one attracts it. The learned potential PET-OMat picked and first relaxed these sites, and r²SCAN in the DFT code relaxed them further wherever its forces asked for that. A site's number names a place in that clean boundary, and is the same for every solute in this metal. Its count can take in other sites that are nearly alike.\n  Σ5(210) tilt, clean 1.04 J/m² at 0 K:\n    -1.13 eV, counted as 7.0 sites/nm² (in place of one Cu, 0.0 Å from site 3, 12 neighbours at 2.72–2.76 Å and the next at 3.55)\n    -0.79 eV, counted as 14.0 sites/nm² (in place of one Cu, 0.4 Å from site 2, 15 neighbours at 2.57–3.23 Å and the next at 3.60)\n    -0.59 eV, counted as 14.0 sites/nm² (in place of one Cu, 0.3 Å from site 1, with like sites only 2.27 Å apart, 10 neighbours at 2.41–2.84 Å and the next at 3.40)\n  Σ9(221) tilt, clean 0.86 J/m² at 0 K:\n    -0.49 eV, counted as 10.4 sites/nm² (in place of one Cu, 0.2 Å from site 5, with like sites only 2.53 Å apart, 13 neighbours at 2.59–3.23 Å and the next at 3.71)\n    -0.48 eV, counted as 10.4 sites/nm² (in place of one Cu, 0.3 Å from site 3, with like sites only 2.53 Å apart, 11 neighbours at 2.48–2.82 Å and the next at 3.30)\n    -0.39 eV, counted as 5.2 sites/nm² (in place of one Cu, 0.1 Å from site 2, with like sites only 2.53 Å apart, 10 neighbours at 2.52–2.67 Å and the next at 3.38)\n    Sites set aside, since the metal stayed rebuilt in the potential once the solute was gone: 2.\n  Σ5(100) twist, clean 0.87 J/m² at 0 K:\n    -0.87 eV, counted as 6.3 sites/nm² (in place of one Cu, 0.0 Å from site 2, 12 neighbours at 2.69–2.74 Å and the next at 3.49)\n    -0.85 eV, counted as 6.3 sites/nm² (in place of one Cu, 0.2 Å from site 4, 12 neighbours at 2.70–2.73 Å and the next at 3.49)\n    Sites set aside, since the metal stayed rebuilt in the potential once the solute was gone: 1.\nTo the three boundaries together, at 650 K and a quarter of a monolayer, the free energy of segregation is -0.71 eV. It would be -0.83 without the vibrations and thermal expansion, which are the learned potential's, on the structures that it relaxed.", "cells": [{"cell": "clean grain", "dft_version": "0.2.0", "k_mesh": [6, 6, 6], "energy_eV": -716173.368090774, "stress_GPa": [[-0.0239, 0.0, -0.0], [0.0, -0.0239, -0.0], [-0.0, -0.0, -0.0239]], "total_site_moment_bohr_magnetons": 0.0, "start_made_by": "the ideal lattice", "start_angstrom": {"symbols": ["Cu", "Cu", "Cu", "Cu", "Cu", "Cu", "Cu", "Cu", "Cu", "Cu", "Cu", "Cu", "Cu", "Cu", "Cu", "Cu", "Cu", "Cu", "Cu", "Cu", "Cu", "Cu", "Cu", "Cu", "Cu", "Cu", "Cu", "Cu", "Cu", "Cu", "Cu", "Cu", "Cu", "Cu", "Cu", "Cu", "Cu", "Cu", "Cu", "Cu", "Cu", "Cu", "Cu", "Cu", "Cu", "Cu", "Cu", "Cu", "Cu", "Cu", "Cu", "Cu", "Cu", "Cu", "Cu", "Cu", "Cu", "Cu", "Cu", "Cu", "Cu", "Cu", "Cu", "Cu", "Cu", "Cu", "Cu", "Cu", "Cu", "Cu", "Cu", "Cu", "Cu", "Cu", "Cu", "Cu", "Cu", "Cu", "Cu", "Cu", "Cu", "Cu", "Cu", "Cu", "Cu", "Cu", "Cu", "Cu", "Cu", "Cu", "Cu", "Cu", "Cu", "Cu", "Cu", "Cu", "Cu", "Cu", "Cu", "Cu", "Cu", "Cu", "Cu", "Cu", "Cu", "Cu", "Cu", "Cu"], "cell": [[10.7304, 0.0, 0.0], [0.0, 10.7304, 0.0], [0.0, 0.0, 10.7304]], "positions": [[0.0, 0.0, 0.0], [0.0, 1.7884, 1.7884], [1.7884, 0.0, 1.7884], [1.7884, 1.7884, 0.0], [0.0, 0.0, 3.5768], [0.0, 1.7884, 5.3652], [1.7884, 0.0, 5.3652], [1.7884, 1.7884, 3.5768], [0.0, 0.0, 7.1536], [0.0, 1.7884, 8.942], [1.7884, 0.0, 8.942], [1.7884, 1.7884, 7.1536], [0.0, 3.5768, 0.0], [0.0, 5.3652, 1.7884], [1.7884, 3.5768, 1.7884], [1.7884, 5.3652, 0.0], [0.0, 3.5768, 3.5768], [0.0, 5.3652, 5.3652], [1.7884, 3.5768, 5.3652], [1.7884, 5.3652, 3.5768], [0.0, 3.5768, 7.1536], [0.0, 5.3652, 8.942], [1.7884, 3.5768, 8.942], [1.7884, 5.3652, 7.1536], [0.0, 7.1536, 0.0], [0.0, 8.942, 1.7884], [1.7884, 7.1536, 1.7884], [1.7884, 8.942, 0.0], [0.0, 7.1536, 3.5768], [0.0, 8.942, 5.3652], [1.7884, 7.1536, 5.3652], [1.7884, 8.942, 3.5768], [0.0, 7.1536, 7.1536], [0.0, 8.942, 8.942], [1.7884, 7.1536, 8.942], [1.7884, 8.942, 7.1536], [3.5768, 0.0, 0.0], [3.5768, 1.7884, 1.7884], [5.3652, 0.0, 1.7884], [5.3652, 1.7884, 0.0], [3.5768, 0.0, 3.5768], [3.5768, 1.7884, 5.3652], [5.3652, 0.0, 5.3652], [5.3652, 1.7884, 3.5768], [3.5768, 0.0, 7.1536], [3.5768, 1.7884, 8.942], [5.3652, 0.0, 8.942], [5.3652, 1.7884, 7.1536], [3.5768, 3.5768, 0.0], [3.5768, 5.3652, 1.7884], [5.3652, 3.5768, 1.7884], [5.3652, 5.3652, 0.0], [3.5768, 3.5768, 3.5768], [3.5768, 5.3652, 5.3652], [5.3652, 3.5768, 5.3652], [5.3652, 5.3652, 3.5768], [3.5768, 3.5768, 7.1536], [3.5768, 5.3652, 8.942], [5.3652, 3.5768, 8.942], [5.3652, 5.3652, 7.1536], [3.5768, 7.1536, 0.0], [3.5768, 8.942, 1.7884], [5.3652, 7.1536, 1.7884], [5.3652, 8.942, 0.0], [3.5768, 7.1536, 3.5768], [3.5768, 8.942, 5.3652], [5.3652, 7.1536, 5.3652], [5.3652, 8.942, 3.5768], [3.5768, 7.1536, 7.1536], [3.5768, 8.942, 8.942], [5.3652, 7.1536, 8.942], [5.3652, 8.942, 7.1536], [7.1536, 0.0, 0.0], [7.1536, 1.7884, 1.7884], [8.942, 0.0, 1.7884], [8.942, 1.7884, 0.0], [7.1536, 0.0, 3.5768], [7.1536, 1.7884, 5.3652], [8.942, 0.0, 5.3652], [8.942, 1.7884, 3.5768], [7.1536, 0.0, 7.1536], [7.1536, 1.7884, 8.942], [8.942, 0.0, 8.942], [8.942, 1.7884, 7.1536], [7.1536, 3.5768, 0.0], [7.1536, 5.3652, 1.7884], [8.942, 3.5768, 1.7884], [8.942, 5.3652, 0.0], [7.1536, 3.5768, 3.5768], [7.1536, 5.3652, 5.3652], [8.942, 3.5768, 5.3652], [8.942, 5.3652, 3.5768], [7.1536, 3.5768, 7.1536], [7.1536, 5.3652, 8.942], [8.942, 3.5768, 8.942], [8.942, 5.3652, 7.1536], [7.1536, 7.1536, 0.0], [7.1536, 8.942, 1.7884], [8.942, 7.1536, 1.7884], [8.942, 8.942, 0.0], [7.1536, 7.1536, 3.5768], [7.1536, 8.942, 5.3652], [8.942, 7.1536, 5.3652], [8.942, 8.942, 3.5768], [7.1536, 7.1536, 7.1536], [7.1536, 8.942, 8.942], [8.942, 7.1536, 8.942], [8.942, 8.942, 7.1536]]}, "relaxed_by_dft_angstrom": {"symbols": ["Cu", "Cu", "Cu", "Cu", "Cu", "Cu", "Cu", "Cu", "Cu", "Cu", "Cu", "Cu", "Cu", "Cu", "Cu", "Cu", "Cu", "Cu", "Cu", "Cu", "Cu", "Cu", "Cu", "Cu", "Cu", "Cu", "Cu", "Cu", "Cu", "Cu", "Cu", "Cu", "Cu", "Cu", "Cu", "Cu", "Cu", "Cu", "Cu", "Cu", "Cu", "Cu", "Cu", "Cu", "Cu", "Cu", "Cu", "Cu", "Cu", "Cu", "Cu", "Cu", "Cu", "Cu", "Cu", "Cu", "Cu", "Cu", "Cu", "Cu", "Cu", "Cu", "Cu", "Cu", "Cu", "Cu", "Cu", "Cu", "Cu", "Cu", "Cu", "Cu", "Cu", "Cu", "Cu", "Cu", "Cu", "Cu", "Cu", "Cu", "Cu", "Cu", "Cu", "Cu", "Cu", "Cu", "Cu", "Cu", "Cu", "Cu", "Cu", "Cu", "Cu", "Cu", "Cu", "Cu", "Cu", "Cu", "Cu", "Cu", "Cu", "Cu", "Cu", "Cu", "Cu", "Cu", "Cu", "Cu"], "cell": [[10.7304, 0.0, 0.0], [0.0, 10.7304, 0.0], [0.0, 0.0, 10.7304]], "positions": [[-0.0, -0.0, -0.0], [-0.0, 1.7884, 1.7884], [1.7884, -0.0, 1.7884], [1.7884, 1.7884, -0.0], [-0.0, -0.0, 3.5768], [-0.0, 1.7884, 5.3652], [1.7884, -0.0, 5.3652], [1.7884, 1.7884, 3.5768], [-0.0, -0.0, 7.1536], [-0.0, 1.7884, 8.942], [1.7884, -0.0, 8.942], [1.7884, 1.7884, 7.1536], [-0.0, 3.5768, -0.0], [-0.0, 5.3652, 1.7884], [1.7884, 3.5768, 1.7884], [1.7884, 5.3652, -0.0], [-0.0, 3.5768, 3.5768], [-0.0, 5.3652, 5.3652], [1.7884, 3.5768, 5.3652], [1.7884, 5.3652, 3.5768], [-0.0, 3.5768, 7.1536], [-0.0, 5.3652, 8.942], [1.7884, 3.5768, 8.942], [1.7884, 5.3652, 7.1536], [-0.0, 7.1536, -0.0], [-0.0, 8.942, 1.7884], [1.7884, 7.1536, 1.7884], [1.7884, 8.942, -0.0], [-0.0, 7.1536, 3.5768], [-0.0, 8.942, 5.3652], [1.7884, 7.1536, 5.3652], [1.7884, 8.942, 3.5768], [-0.0, 7.1536, 7.1536], [-0.0, 8.942, 8.942], [1.7884, 7.1536, 8.942], [1.7884, 8.942, 7.1536], [3.5768, -0.0, -0.0], [3.5768, 1.7884, 1.7884], [5.3652, -0.0, 1.7884], [5.3652, 1.7884, -0.0], [3.5768, -0.0, 3.5768], [3.5768, 1.7884, 5.3652], [5.3652, -0.0, 5.3652], [5.3652, 1.7884, 3.5768], [3.5768, -0.0, 7.1536], [3.5768, 1.7884, 8.942], [5.3652, -0.0, 8.942], [5.3652, 1.7884, 7.1536], [3.5768, 3.5768, -0.0], [3.5768, 5.3652, 1.7884], [5.3652, 3.5768, 1.7884], [5.3652, 5.3652, -0.0], [3.5768, 3.5768, 3.5768], [3.5768, 5.3652, 5.3652], [5.3652, 3.5768, 5.3652], [5.3652, 5.3652, 3.5768], [3.5768, 3.5768, 7.1536], [3.5768, 5.3652, 8.942], [5.3652, 3.5768, 8.942], [5.3652, 5.3652, 7.1536], [3.5768, 7.1536, -0.0], [3.5768, 8.942, 1.7884], [5.3652, 7.1536, 1.7884], [5.3652, 8.942, -0.0], [3.5768, 7.1536, 3.5768], [3.5768, 8.942, 5.3652], [5.3652, 7.1536, 5.3652], [5.3652, 8.942, 3.5768], [3.5768, 7.1536, 7.1536], [3.5768, 8.942, 8.942], [5.3652, 7.1536, 8.942], [5.3652, 8.942, 7.1536], [7.1536, -0.0, -0.0], [7.1536, 1.7884, 1.7884], [8.942, -0.0, 1.7884], [8.942, 1.7884, -0.0], [7.1536, -0.0, 3.5768], [7.1536, 1.7884, 5.3652], [8.942, -0.0, 5.3652], [8.942, 1.7884, 3.5768], [7.1536, -0.0, 7.1536], [7.1536, 1.7884, 8.942], [8.942, -0.0, 8.942], [8.942, 1.7884, 7.1536], [7.1536, 3.5768, -0.0], [7.1536, 5.3652, 1.7884], [8.942, 3.5768, 1.7884], [8.942, 5.3652, -0.0], [7.1536, 3.5768, 3.5768], [7.1536, 5.3652, 5.3652], [8.942, 3.5768, 5.3652], [8.942, 5.3652, 3.5768], [7.1536, 3.5768, 7.1536], [7.1536, 5.3652, 8.942], [8.942, 3.5768, 8.942], [8.942, 5.3652, 7.1536], [7.1536, 7.1536, -0.0], [7.1536, 8.942, 1.7884], [8.942, 7.1536, 1.7884], [8.942, 8.942, -0.0], [7.1536, 7.1536, 3.5768], [7.1536, 8.942, 5.3652], [8.942, 7.1536, 5.3652], [8.942, 8.942, 3.5768], [7.1536, 7.1536, 7.1536], [7.1536, 8.942, 8.942], [8.942, 7.1536, 8.942], [8.942, 8.942, 7.1536]]}}, {"cell": "grain with one Tl", "site": "in place of one Cu, 12 neighbours at 2.64 Å and the next at 3.59", "energy_from_the_grain_eV": 0.0, "k_mesh": [6, 6, 6], "energy_eV": -720999.2883729221, "stress_GPa": [[-1.6382, -0.0, -0.0], [-0.0, -1.6382, -0.0], [-0.0, -0.0, -1.6382]], "total_site_moment_bohr_magnetons": 0.0, "start_made_by": "relaxation in the learned potential PET-OMat", "start_angstrom": {"symbols": ["Tl", "Cu", "Cu", "Cu", "Cu", "Cu", "Cu", "Cu", "Cu", "Cu", "Cu", "Cu", "Cu", "Cu", "Cu", "Cu", "Cu", "Cu", "Cu", "Cu", "Cu", "Cu", "Cu", "Cu", "Cu", "Cu", "Cu", "Cu", "Cu", "Cu", "Cu", "Cu", "Cu", "Cu", "Cu", "Cu", "Cu", "Cu", "Cu", "Cu", "Cu", "Cu", "Cu", "Cu", "Cu", "Cu", "Cu", "Cu", "Cu", "Cu", "Cu", "Cu", "Cu", "Cu", "Cu", "Cu", "Cu", "Cu", "Cu", "Cu", "Cu", "Cu", "Cu", "Cu", "Cu", "Cu", "Cu", "Cu", "Cu", "Cu", "Cu", "Cu", "Cu", "Cu", "Cu", "Cu", "Cu", "Cu", "Cu", "Cu", "Cu", "Cu", "Cu", "Cu", "Cu", "Cu", "Cu", "Cu", "Cu", "Cu", "Cu", "Cu", "Cu", "Cu", "Cu", "Cu", "Cu", "Cu", "Cu", "Cu", "Cu", "Cu", "Cu", "Cu", "Cu", "Cu", "Cu", "Cu"], "cell": [[10.7304, 0.0, 0.0], [0.0, 10.7304, 0.0], [0.0, 0.0, 10.7304]], "positions": [[0.001142, 0.002503, 0.005775], [0.001142, 1.866956, 1.870228], [1.865594, 0.002503, 1.870228], [1.865594, 1.866956, 0.005775], [0.001142, 0.002503, 3.594712], [0.001142, 1.796195, 5.370975], [1.794834, 0.002503, 5.370975], [1.802494, 1.803856, 3.602141], [0.001142, 0.002503, 7.147238], [0.001142, 1.866956, 8.871722], [1.865594, 0.002503, 8.871722], [1.802494, 1.803856, 7.139809], [0.001142, 3.59144, 0.005775], [0.001142, 5.367703, 1.799467], [1.802494, 3.598869, 1.807128], [1.794834, 5.367703, 0.005775], [0.001142, 3.602645, 3.605917], [0.001142, 5.367703, 5.370975], [1.797214, 3.586971, 5.370975], [1.797214, 5.367703, 3.590244], [0.001142, 3.602645, 7.136033], [0.001142, 5.367703, 8.942483], [1.802494, 3.598869, 8.934822], [1.797214, 5.367703, 7.151707], [0.001142, 7.143966, 0.005775], [0.001142, 8.86845, 1.870228], [1.802494, 7.136537, 1.807128], [1.865594, 8.86845, 0.005775], [0.001142, 7.132761, 3.605917], [0.001142, 8.939211, 5.370975], [1.797214, 7.148435, 5.370975], [1.802494, 8.93155, 3.602141], [0.001142, 7.132761, 7.136033], [0.001142, 8.86845, 8.871722], [1.802494, 7.136537, 8.934822], [1.802494, 8.93155, 7.139809], [3.590079, 0.002503, 0.005775], [3.597508, 1.803856, 1.807128], [5.366342, 0.002503, 1.799467], [5.366342, 1.796195, 0.005775], [3.601283, 0.002503, 3.605917], [3.58561, 1.798576, 5.370975], [5.366342, 0.002503, 5.370975], [5.366342, 1.798576, 3.590244], [3.601283, 0.002503, 7.136033], [3.597508, 1.803856, 8.934822], [5.366342, 0.002503, 8.942483], [5.366342, 1.798576, 7.151707], [3.601283, 3.602645, 0.005775], [3.58561, 5.367703, 1.801848], [5.366342, 3.586971, 1.801848], [5.366342, 5.367703, 0.005775], [3.584865, 3.586227, 3.589499], [3.58336, 5.367703, 5.370975], [5.366342, 3.584722, 5.370975], [5.366342, 5.367703, 3.587994], [3.584865, 3.586227, 7.152452], [3.58561, 5.367703, 8.940102], [5.366342, 3.586971, 8.940102], [5.366342, 5.367703, 7.153956], [3.601283, 7.132761, 0.005775], [3.597508, 8.93155, 1.807128], [5.366342, 7.148435, 1.801848], [5.366342, 8.939211, 0.005775], [3.584865, 7.14918, 3.589499], [3.58561, 8.93683, 5.370975], [5.366342, 7.150684, 5.370975], [5.366342, 8.93683, 3.590244], [3.584865, 7.14918, 7.152452], [3.597508, 8.93155, 8.934822], [5.366342, 7.148435, 8.940102], [5.366342, 8.93683, 7.151707], [7.142604, 0.002503, 0.005775], [7.135175, 1.803856, 1.807128], [8.867089, 0.002503, 1.870228], [8.867089, 1.866956, 0.005775], [7.1314, 0.002503, 3.605917], [7.147073, 1.798576, 5.370975], [8.93785, 0.002503, 5.370975], [8.930189, 1.803856, 3.602141], [7.1314, 0.002503, 7.136033], [7.135175, 1.803856, 8.934822], [8.867089, 0.002503, 8.871722], [8.930189, 1.803856, 7.139809], [7.1314, 3.602645, 0.005775], [7.147073, 5.367703, 1.801848], [8.930189, 3.598869, 1.807128], [8.93785, 5.367703, 0.005775], [7.147818, 3.586227, 3.589499], [7.149323, 5.367703, 5.370975], [8.935469, 3.586971, 5.370975], [8.935469, 5.367703, 3.590244], [7.147818, 3.586227, 7.152452], [7.147073, 5.367703, 8.940102], [8.930189, 3.598869, 8.934822], [8.935469, 5.367703, 7.151707], [7.1314, 7.132761, 0.005775], [7.135175, 8.93155, 1.807128], [8.930189, 7.136537, 1.807128], [8.867089, 8.86845, 0.005775], [7.147818, 7.14918, 3.589499], [7.147073, 8.93683, 5.370975], [8.935469, 7.148435, 5.370975], [8.930189, 8.93155, 3.602141], [7.147818, 7.14918, 7.152452], [7.135175, 8.93155, 8.934822], [8.930189, 7.136537, 8.934822], [8.930189, 8.93155, 7.139809]]}, "relaxed_by_dft_angstrom": {"symbols": ["Tl", "Cu", "Cu", "Cu", "Cu", "Cu", "Cu", "Cu", "Cu", "Cu", "Cu", "Cu", "Cu", "Cu", "Cu", "Cu", "Cu", "Cu", "Cu", "Cu", "Cu", "Cu", "Cu", "Cu", "Cu", "Cu", "Cu", "Cu", "Cu", "Cu", "Cu", "Cu", "Cu", "Cu", "Cu", "Cu", "Cu", "Cu", "Cu", "Cu", "Cu", "Cu", "Cu", "Cu", "Cu", "Cu", "Cu", "Cu", "Cu", "Cu", "Cu", "Cu", "Cu", "Cu", "Cu", "Cu", "Cu", "Cu", "Cu", "Cu", "Cu", "Cu", "Cu", "Cu", "Cu", "Cu", "Cu", "Cu", "Cu", "Cu", "Cu", "Cu", "Cu", "Cu", "Cu", "Cu", "Cu", "Cu", "Cu", "Cu", "Cu", "Cu", "Cu", "Cu", "Cu", "Cu", "Cu", "Cu", "Cu", "Cu", "Cu", "Cu", "Cu", "Cu", "Cu", "Cu", "Cu", "Cu", "Cu", "Cu", "Cu", "Cu", "Cu", "Cu", "Cu", "Cu", "Cu", "Cu"], "cell": [[10.7304, 0.0, 0.0], [0.0, 10.7304, 0.0], [0.0, 0.0, 10.7304]], "positions": [[0.001142, 0.002503, 0.005775], [0.001142, 1.866956, 1.870228], [1.865595, 0.002503, 1.870228], [1.865595, 1.866956, 0.005775], [0.001142, 0.002503, 3.594712], [0.001142, 1.796195, 5.370975], [1.794834, 0.002503, 5.370975], [1.802495, 1.803856, 3.602141], [0.001142, 0.002503, 7.147238], [0.001142, 1.866956, 8.871722], [1.865595, 0.002503, 8.871722], [1.802495, 1.803856, 7.139809], [0.001142, 3.59144, 0.005775], [0.001142, 5.367703, 1.799467], [1.802495, 3.598869, 1.807128], [1.794834, 5.367703, 0.005775], [0.001142, 3.602645, 3.605917], [0.001142, 5.367703, 5.370975], [1.797215, 3.586971, 5.370975], [1.797215, 5.367703, 3.590243], [0.001142, 3.602645, 7.136033], [0.001142, 5.367703, 8.942483], [1.802495, 3.598869, 8.934822], [1.797215, 5.367703, 7.151707], [0.001142, 7.143966, 0.005775], [0.001142, 8.86845, 1.870228], [1.802495, 7.136537, 1.807128], [1.865595, 8.86845, 0.005775], [0.001142, 7.132761, 3.605917], [0.001142, 8.939211, 5.370975], [1.797215, 7.148435, 5.370975], [1.802495, 8.93155, 3.602141], [0.001142, 7.132761, 7.136033], [0.001142, 8.86845, 8.871722], [1.802495, 7.136537, 8.934822], [1.802495, 8.93155, 7.139809], [3.590079, 0.002503, 0.005775], [3.597508, 1.803856, 1.807128], [5.366342, 0.002503, 1.799467], [5.366342, 1.796195, 0.005775], [3.601284, 0.002503, 3.605917], [3.58561, 1.798576, 5.370975], [5.366342, 0.002503, 5.370975], [5.366342, 1.798576, 3.590243], [3.601284, 0.002503, 7.136033], [3.597508, 1.803856, 8.934822], [5.366342, 0.002503, 8.942483], [5.366342, 1.798576, 7.151707], [3.601284, 3.602645, 0.005775], [3.58561, 5.367703, 1.801848], [5.366342, 3.586971, 1.801848], [5.366342, 5.367703, 0.005775], [3.584865, 3.586227, 3.589499], [3.583361, 5.367703, 5.370975], [5.366342, 3.584722, 5.370975], [5.366342, 5.367703, 3.587994], [3.584865, 3.586227, 7.152452], [3.58561, 5.367703, 8.940102], [5.366342, 3.586971, 8.940102], [5.366342, 5.367703, 7.153956], [3.601284, 7.132761, 0.005775], [3.597508, 8.93155, 1.807128], [5.366342, 7.148435, 1.801848], [5.366342, 8.939211, 0.005775], [3.584865, 7.14918, 3.589499], [3.58561, 8.93683, 5.370975], [5.366342, 7.150684, 5.370975], [5.366342, 8.93683, 3.590243], [3.584865, 7.14918, 7.152452], [3.597508, 8.93155, 8.934822], [5.366342, 7.148435, 8.940102], [5.366342, 8.93683, 7.151707], [7.142605, 0.002503, 0.005775], [7.135176, 1.803856, 1.807128], [8.867089, 0.002503, 1.870228], [8.867089, 1.866956, 0.005775], [7.1314, 0.002503, 3.605917], [7.147073, 1.798576, 5.370975], [8.93785, 0.002503, 5.370975], [8.930189, 1.803856, 3.602141], [7.1314, 0.002503, 7.136033], [7.135176, 1.803856, 8.934822], [8.867089, 0.002503, 8.871722], [8.930189, 1.803856, 7.139809], [7.1314, 3.602645, 0.005775], [7.147073, 5.367703, 1.801848], [8.930189, 3.598869, 1.807128], [8.93785, 5.367703, 0.005775], [7.147818, 3.586227, 3.589499], [7.149323, 5.367703, 5.370975], [8.935469, 3.586971, 5.370975], [8.935469, 5.367703, 3.590243], [7.147818, 3.586227, 7.152452], [7.147073, 5.367703, 8.940102], [8.930189, 3.598869, 8.934822], [8.935469, 5.367703, 7.151707], [7.1314, 7.132761, 0.005775], [7.135176, 8.93155, 1.807128], [8.930189, 7.136537, 1.807128], [8.867089, 8.86845, 0.005775], [7.147818, 7.14918, 3.589499], [7.147073, 8.93683, 5.370975], [8.935469, 7.148435, 5.370975], [8.930189, 8.93155, 3.602141], [7.147818, 7.14918, 7.152452], [7.135176, 8.93155, 8.934822], [8.930189, 7.136537, 8.934822], [8.930189, 8.93155, 7.139809]]}}, {"cell": "clean Σ5(210) tilt boundary", "dft_version": "0.2.0", "k_mesh": [5, 4, 2], "energy_eV": -583541.2245810655, "stress_GPa": [[1.6863, 0.0022, -0.0422], [0.0022, 2.2322, -0.0148], [-0.0422, -0.0148, 0.4077]], "total_site_moment_bohr_magnetons": 0.0, "start_made_by": "relaxation in the learned potential PET-OMat", "start_angstrom": {"symbols": ["Cu", "Cu", "Cu", "Cu", "Cu", "Cu", "Cu", "Cu", "Cu", "Cu", "Cu", "Cu", "Cu", "Cu", "Cu", "Cu", "Cu", "Cu", "Cu", "Cu", "Cu", "Cu", "Cu", "Cu", "Cu", "Cu", "Cu", "Cu", "Cu", "Cu", "Cu", "Cu", "Cu", "Cu", "Cu", "Cu", "Cu", "Cu", "Cu", "Cu", "Cu", "Cu", "Cu", "Cu", "Cu", "Cu", "Cu", "Cu", "Cu", "Cu", "Cu", "Cu", "Cu", "Cu", "Cu", "Cu", "Cu", "Cu", "Cu", "Cu", "Cu", "Cu", "Cu", "Cu", "Cu", "Cu", "Cu", "Cu", "Cu", "Cu", "Cu", "Cu", "Cu", "Cu", "Cu", "Cu", "Cu", "Cu", "Cu", "Cu", "Cu", "Cu", "Cu", "Cu", "Cu", "Cu", "Cu", "Cu"], "cell": [[7.1536, 0.0, 0.0], [0.0, 7.997968, -0.0], [1.758593, 0.866447, 18.300013]], "positions": [[3.562939, 0.94351, 14.136372], [5.345896, 2.512504, 15.267033], [3.558247, 4.099285, 15.811182], [3.557075, 1.659672, 16.693875], [5.344671, 3.305756, 17.542357], [7.162472, 0.019972, 0.011272], [1.796867, 1.599619, 0.7802], [3.584463, 3.245703, 1.628682], [3.583291, 0.806091, 2.511375], [1.795642, 2.392871, 3.055524], [1.790199, 7.960849, 4.186185], [5.35631, 2.478692, 12.999108], [3.5673, 4.066663, 12.468196], [3.568505, 1.630725, 11.571535], [5.35801, 3.269943, 10.727348], [1.781552, 0.850951, 9.980081], [3.570769, 2.452688, 9.161279], [5.359986, 4.054424, 8.342476], [1.783528, 1.635432, 7.595209], [3.573033, 3.27465, 6.751022], [3.574239, 0.838712, 5.854361], [1.785228, 2.426683, 5.32345], [5.351339, 4.942494, 14.136372], [7.134296, 6.511488, 15.267033], [5.346647, 8.098268, 15.811182], [5.345475, 5.658656, 16.693875], [7.133071, 7.30474, 17.542357], [1.797272, 4.018956, 0.011272], [3.585267, 5.598603, 0.7802], [5.372863, 7.244687, 1.628682], [5.371691, 4.805074, 2.511375], [3.584042, 6.391855, 3.055524], [3.578599, 3.961865, 4.186185], [7.14471, 6.477676, 12.999108], [5.3557, 8.065647, 12.468196], [5.356905, 5.629709, 11.571535], [7.14641, 7.268927, 10.727348], [3.569952, 4.849935, 9.980081], [5.359169, 6.451671, 9.161279], [7.148386, 8.053408, 8.342476], [3.571928, 5.634416, 7.595209], [5.361433, 7.273634, 6.751022], [5.362639, 4.837696, 5.854361], [3.573628, 6.425667, 5.32345], [7.139739, 0.94351, 14.136372], [1.769096, 2.512504, 15.267033], [7.135047, 4.099285, 15.811182], [7.133875, 1.659672, 16.693875], [1.767871, 3.305756, 17.542357], [3.585672, 0.019972, 0.011272], [5.373667, 1.599619, 0.7802], [7.161263, 3.245703, 1.628682], [7.160091, 0.806091, 2.511375], [5.372442, 2.392871, 3.055524], [5.366999, 7.960849, 4.186185], [1.77951, 2.478692, 12.999108], [7.1441, 4.066663, 12.468196], [7.145305, 1.630725, 11.571535], [1.78121, 3.269943, 10.727348], [5.358352, 0.850951, 9.980081], [7.147569, 2.452688, 9.161279], [1.783186, 4.054424, 8.342476], [5.360328, 1.635432, 7.595209], [7.149833, 3.27465, 6.751022], [7.151039, 0.838712, 5.854361], [5.362028, 2.426683, 5.32345], [1.774539, 4.942494, 14.136372], [3.557496, 6.511488, 15.267033], [1.769847, 8.098268, 15.811182], [1.768675, 5.658656, 16.693875], [3.556271, 7.30474, 17.542357], [5.374072, 4.018956, 0.011272], [7.162067, 5.598603, 0.7802], [1.796063, 7.244687, 1.628682], [1.794891, 4.805074, 2.511375], [7.160842, 6.391855, 3.055524], [7.155399, 3.961865, 4.186185], [3.56791, 6.477676, 12.999108], [1.7789, 8.065647, 12.468196], [1.780105, 5.629709, 11.571535], [3.56961, 7.268927, 10.727348], [7.146752, 4.849935, 9.980081], [1.782369, 6.451671, 9.161279], [3.571586, 8.053408, 8.342476], [7.148728, 5.634416, 7.595209], [1.784633, 7.273634, 6.751022], [1.785839, 4.837696, 5.854361], [7.150428, 6.425667, 5.32345]]}, "relaxed_by_dft_angstrom": {"symbols": ["Cu", "Cu", "Cu", "Cu", "Cu", "Cu", "Cu", "Cu", "Cu", "Cu", "Cu", "Cu", "Cu", "Cu", "Cu", "Cu", "Cu", "Cu", "Cu", "Cu", "Cu", "Cu", "Cu", "Cu", "Cu", "Cu", "Cu", "Cu", "Cu", "Cu", "Cu", "Cu", "Cu", "Cu", "Cu", "Cu", "Cu", "Cu", "Cu", "Cu", "Cu", "Cu", "Cu", "Cu", "Cu", "Cu", "Cu", "Cu", "Cu", "Cu", "Cu", "Cu", "Cu", "Cu", "Cu", "Cu", "Cu", "Cu", "Cu", "Cu", "Cu", "Cu", "Cu", "Cu", "Cu", "Cu", "Cu", "Cu", "Cu", "Cu", "Cu", "Cu", "Cu", "Cu", "Cu", "Cu", "Cu", "Cu", "Cu", "Cu", "Cu", "Cu", "Cu", "Cu", "Cu", "Cu", "Cu", "Cu"], "cell": [[7.1536, 0.0, 0.0], [0.0, 7.997968, 0.0], [1.758593, 0.866447, 18.300013]], "positions": [[3.562939, 0.94351, 14.136372], [5.345896, 2.512504, 15.267033], [3.558247, 4.099284, 15.811182], [3.557075, 1.659672, 16.693875], [5.344671, 3.305756, 17.542357], [7.162473, 0.019972, 0.011272], [1.796867, 1.599619, 0.7802], [3.584463, 3.245703, 1.628682], [3.583291, 0.806091, 2.511375], [1.795642, 2.392871, 3.055524], [1.790199, 7.960849, 4.186185], [5.35631, 2.478692, 12.999108], [3.5673, 4.066663, 12.468196], [3.568505, 1.630725, 11.571535], [5.35801, 3.269943, 10.727348], [1.781552, 0.850951, 9.980081], [3.570769, 2.452687, 9.161279], [5.359986, 4.054424, 8.342476], [1.783528, 1.635432, 7.595209], [3.573033, 3.27465, 6.751022], [3.574239, 0.838712, 5.854361], [1.785228, 2.426683, 5.32345], [5.351339, 4.942494, 14.136372], [7.134296, 6.511488, 15.267033], [5.346647, 8.098268, 15.811182], [5.345475, 5.658656, 16.693875], [7.133071, 7.30474, 17.542357], [1.797273, 4.018956, 0.011272], [3.585267, 5.598603, 0.7802], [5.372863, 7.244687, 1.628682], [5.371691, 4.805075, 2.511375], [3.584042, 6.391855, 3.055524], [3.578599, 3.961865, 4.186185], [7.14471, 6.477676, 12.999108], [5.3557, 8.065647, 12.468196], [5.356905, 5.629709, 11.571535], [7.14641, 7.268927, 10.727348], [3.569952, 4.849935, 9.980081], [5.359169, 6.451672, 9.161279], [7.148386, 8.053408, 8.342476], [3.571928, 5.634416, 7.595209], [5.361433, 7.273634, 6.751022], [5.362639, 4.837696, 5.854361], [3.573628, 6.425667, 5.32345], [7.139739, 0.94351, 14.136372], [1.769096, 2.512504, 15.267033], [7.135047, 4.099284, 15.811182], [7.133875, 1.659672, 16.693875], [1.767871, 3.305756, 17.542357], [3.585673, 0.019972, 0.011272], [5.373667, 1.599619, 0.7802], [7.161263, 3.245703, 1.628682], [7.160091, 0.806091, 2.511375], [5.372442, 2.392871, 3.055524], [5.366999, 7.960849, 4.186185], [1.77951, 2.478692, 12.999108], [7.1441, 4.066663, 12.468196], [7.145305, 1.630725, 11.571535], [1.78121, 3.269943, 10.727348], [5.358352, 0.850951, 9.980081], [7.147569, 2.452687, 9.161279], [1.783186, 4.054424, 8.342476], [5.360328, 1.635432, 7.595209], [7.149833, 3.27465, 6.751022], [7.151039, 0.838712, 5.854361], [5.362028, 2.426683, 5.32345], [1.774539, 4.942494, 14.136372], [3.557496, 6.511488, 15.267033], [1.769847, 8.098268, 15.811182], [1.768675, 5.658656, 16.693875], [3.556271, 7.30474, 17.542357], [5.374073, 4.018956, 0.011272], [7.162067, 5.598603, 0.7802], [1.796063, 7.244687, 1.628682], [1.794891, 4.805075, 2.511375], [7.160842, 6.391855, 3.055524], [7.155399, 3.961865, 4.186185], [3.56791, 6.477676, 12.999108], [1.7789, 8.065647, 12.468196], [1.780105, 5.629709, 11.571535], [3.56961, 7.268927, 10.727348], [7.146752, 4.849935, 9.980081], [1.782369, 6.451672, 9.161279], [3.571586, 8.053408, 8.342476], [7.148728, 5.634416, 7.595209], [1.784633, 7.273634, 6.751022], [1.785839, 4.837696, 5.854361], [7.150428, 6.425667, 5.32345]]}}, {"cell": "Σ5(210) tilt boundary with one Tl", "site": "in place of one Cu, 0.0 Å from site 3, 12 neighbours at 2.72–2.76 Å and the next at 3.55", "energy_from_the_grain_eV": -1.126, "k_mesh": [5, 4, 2], "energy_eV": -588368.2688635475, "stress_GPa": [[0.3796, 0.0054, -0.0676], [0.0054, 0.7258, 0.0263], [-0.0676, 0.0263, -1.488]], "total_site_moment_bohr_magnetons": 0.0, "start_made_by": "relaxation in the learned potential PET-OMat", "start_angstrom": {"symbols": ["Cu", "Cu", "Cu", "Cu", "Cu", "Cu", "Cu", "Cu", "Cu", "Cu", "Cu", "Cu", "Cu", "Cu", "Cu", "Cu", "Cu", "Cu", "Cu", "Cu", "Cu", "Cu", "Cu", "Cu", "Cu", "Cu", "Cu", "Cu", "Cu", "Cu", "Cu", "Cu", "Cu", "Cu", "Cu", "Cu", "Cu", "Cu", "Cu", "Cu", "Cu", "Cu", "Cu", "Cu", "Cu", "Cu", "Cu", "Cu", "Cu", "Cu", "Cu", "Cu", "Cu", "Cu", "Cu", "Cu", "Cu", "Cu", "Cu", "Cu", "Cu", "Cu", "Cu", "Cu", "Cu", "Cu", "Cu", "Cu", "Cu", "Cu", "Cu", "Cu", "Cu", "Cu", "Cu", "Cu", "Tl", "Cu", "Cu", "Cu", "Cu", "Cu", "Cu", "Cu", "Cu", "Cu", "Cu", "Cu"], "cell": [[7.1536, 0.0, 0.0], [0.0, 7.997968, 0.0], [1.758593, 0.866447, 18.300013]], "positions": [[3.562967, 0.936348, 14.139711], [5.346603, 2.49831, 15.260034], [3.559065, 4.090225, 15.771765], [3.554224, 1.657871, 16.674891], [5.344951, 3.307051, 17.503768], [7.162593, 0.033095, -0.002592], [1.800507, 1.608597, 0.748294], [3.584101, 3.249637, 1.553085], [3.582433, 0.777903, 2.453217], [1.882356, 2.375013, 3.036824], [1.806681, 7.985348, 4.190708], [5.355285, 2.466728, 13.008047], [3.567059, 4.05567, 12.494055], [3.568585, 1.616734, 11.598871], [5.35811, 3.265799, 10.762457], [1.779903, 0.846738, 10.018114], [3.570588, 2.447377, 9.216105], [5.360868, 4.055416, 8.409856], [1.786789, 1.637899, 7.642717], [3.572872, 3.269598, 6.838685], [3.574219, 0.801076, 5.923943], [1.871702, 2.396235, 5.356251], [5.351702, 4.9432, 14.132498], [7.135773, 6.509526, 15.260953], [5.346632, 8.090653, 15.796342], [5.34583, 5.658517, 16.665393], [7.140674, 7.314168, 17.523475], [1.796371, 4.021984, -0.052367], [3.585176, 5.626626, 0.732811], [5.370963, 7.267304, 1.601368], [5.323036, 4.830741, 2.370022], [3.583895, 6.401215, 3.05118], [3.579306, 4.017437, 4.190706], [7.14388, 6.468171, 13.002699], [5.355233, 8.052935, 12.493556], [5.357464, 5.623167, 11.588241], [7.146205, 7.266623, 10.74627], [3.569876, 4.849861, 10.018268], [5.363722, 6.456976, 9.1912], [7.148351, 8.0616, 8.36946], [3.572045, 5.658316, 7.648615], [5.36037, 7.287898, 6.786337], [5.312859, 4.855653, 6.001749], [3.573174, 6.426453, 5.332553], [7.140647, 0.936603, 14.140184], [1.769218, 2.501105, 15.256536], [7.135093, 4.090697, 15.771822], [7.137093, 1.657516, 16.674851], [1.767989, 3.303565, 17.502799], [3.585846, 0.030937, -0.026515], [5.370215, 1.608543, 0.748308], [7.161836, 3.217685, 1.545665], [7.160413, 0.851958, 2.49884], [5.284405, 2.37325, 3.036249], [5.350644, 7.984973, 4.190888], [1.780143, 2.465974, 13.005583], [7.144139, 4.05531, 12.495725], [7.144764, 1.61767, 11.600733], [1.780305, 3.266033, 10.761222], [5.359719, 0.846627, 10.017849], [7.147052, 2.444077, 9.216187], [1.781786, 4.055939, 8.409486], [5.356731, 1.637648, 7.642211], [7.149241, 3.237995, 6.846898], [7.150859, 0.872592, 5.881377], [5.276099, 2.396902, 5.355875], [1.774887, 4.942877, 14.131082], [3.556261, 6.508846, 15.261459], [1.770218, 8.092498, 15.799339], [1.768579, 5.656504, 16.667521], [3.549095, 7.314438, 17.523375], [5.375377, 4.021676, -0.051998], [7.162152, 5.608983, 0.75614], [1.797553, 7.266756, 1.601189], [1.843643, 4.830597, 2.371168], [7.160477, 6.479615, 3.031492], [7.154823, 3.991692, 4.190643], [3.568117, 6.466577, 13.003455], [1.778965, 8.052154, 12.493528], [1.779212, 5.62304, 11.588579], [3.569397, 7.264628, 10.748891], [7.146494, 4.848922, 10.016412], [1.77752, 6.456948, 9.191087], [3.571442, 8.061263, 8.388118], [7.14826, 5.641742, 7.628047], [1.785292, 7.288425, 6.785975], [1.834734, 4.855533, 6.00233], [7.150472, 6.498655, 5.350985]]}, "relaxed_by_dft_angstrom": {"symbols": ["Cu", "Cu", "Cu", "Cu", "Cu", "Cu", "Cu", "Cu", "Cu", "Cu", "Cu", "Cu", "Cu", "Cu", "Cu", "Cu", "Cu", "Cu", "Cu", "Cu", "Cu", "Cu", "Cu", "Cu", "Cu", "Cu", "Cu", "Cu", "Cu", "Cu", "Cu", "Cu", "Cu", "Cu", "Cu", "Cu", "Cu", "Cu", "Cu", "Cu", "Cu", "Cu", "Cu", "Cu", "Cu", "Cu", "Cu", "Cu", "Cu", "Cu", "Cu", "Cu", "Cu", "Cu", "Cu", "Cu", "Cu", "Cu", "Cu", "Cu", "Cu", "Cu", "Cu", "Cu", "Cu", "Cu", "Cu", "Cu", "Cu", "Cu", "Cu", "Cu", "Cu", "Cu", "Cu", "Cu", "Tl", "Cu", "Cu", "Cu", "Cu", "Cu", "Cu", "Cu", "Cu", "Cu", "Cu", "Cu"], "cell": [[7.1536, 0.0, 0.0], [0.0, 7.997968, 0.0], [1.758593, 0.866447, 18.300013]], "positions": [[3.562967, 0.936348, 14.139711], [5.346603, 2.49831, 15.260034], [3.559065, 4.090225, 15.771765], [3.554224, 1.657871, 16.674891], [5.344951, 3.307051, 17.503768], [7.162593, 0.033095, -0.002592], [1.800507, 1.608597, 0.748294], [3.584101, 3.249637, 1.553085], [3.582433, 0.777903, 2.453217], [1.882356, 2.375013, 3.036824], [1.806681, 7.985348, 4.190708], [5.355285, 2.466728, 13.008047], [3.567059, 4.05567, 12.494055], [3.568585, 1.616734, 11.598871], [5.35811, 3.265799, 10.762457], [1.779903, 0.846738, 10.018114], [3.570588, 2.447377, 9.216105], [5.360868, 4.055416, 8.409856], [1.786789, 1.637899, 7.642717], [3.572872, 3.269598, 6.838685], [3.574219, 0.801076, 5.923943], [1.871702, 2.396235, 5.356251], [5.351702, 4.9432, 14.132498], [7.135773, 6.509526, 15.260953], [5.346632, 8.090653, 15.796342], [5.34583, 5.658517, 16.665393], [7.140674, 7.314168, 17.523475], [1.796371, 4.021984, -0.052367], [3.585176, 5.626626, 0.732811], [5.370963, 7.267304, 1.601368], [5.323036, 4.830741, 2.370022], [3.583895, 6.401215, 3.05118], [3.579306, 4.017437, 4.190706], [7.14388, 6.468171, 13.002699], [5.355233, 8.052935, 12.493556], [5.357464, 5.623167, 11.588241], [7.146205, 7.266623, 10.74627], [3.569876, 4.849861, 10.018268], [5.363722, 6.456976, 9.1912], [7.148351, 8.0616, 8.36946], [3.572045, 5.658316, 7.648615], [5.36037, 7.287898, 6.786337], [5.312859, 4.855653, 6.001749], [3.573174, 6.426453, 5.332553], [7.140647, 0.936603, 14.140184], [1.769218, 2.501105, 15.256536], [7.135093, 4.090697, 15.771822], [7.137093, 1.657516, 16.674851], [1.767989, 3.303565, 17.502799], [3.585846, 0.030937, -0.026515], [5.370215, 1.608543, 0.748308], [7.161836, 3.217685, 1.545665], [7.160413, 0.851958, 2.49884], [5.284405, 2.37325, 3.036249], [5.350644, 7.984973, 4.190888], [1.780143, 2.465974, 13.005583], [7.144139, 4.05531, 12.495725], [7.144764, 1.61767, 11.600733], [1.780305, 3.266033, 10.761222], [5.359719, 0.846627, 10.017849], [7.147052, 2.444077, 9.216187], [1.781786, 4.055939, 8.409486], [5.356731, 1.637648, 7.642211], [7.149241, 3.237995, 6.846898], [7.150859, 0.872592, 5.881377], [5.276099, 2.396902, 5.355875], [1.774887, 4.942877, 14.131082], [3.556261, 6.508846, 15.261459], [1.770218, 8.092498, 15.799339], [1.768579, 5.656504, 16.667521], [3.549095, 7.314438, 17.523375], [5.375377, 4.021676, -0.051998], [7.162152, 5.608983, 0.75614], [1.797553, 7.266756, 1.601189], [1.843643, 4.830597, 2.371168], [7.160477, 6.479615, 3.031492], [7.154823, 3.991692, 4.190643], [3.568117, 6.466577, 13.003455], [1.778965, 8.052154, 12.493528], [1.779212, 5.62304, 11.588579], [3.569397, 7.264628, 10.748891], [7.146494, 4.848922, 10.016412], [1.77752, 6.456948, 9.191087], [3.571442, 8.061263, 8.388118], [7.14826, 5.641742, 7.628047], [1.785292, 7.288425, 6.785975], [1.834734, 4.855533, 6.00233], [7.150472, 6.498655, 5.350985]]}}, {"cell": "Σ5(210) tilt boundary with one Tl", "site": "in place of one Cu, 0.4 Å from site 2, 15 neighbours at 2.57–3.23 Å and the next at 3.60", "energy_from_the_grain_eV": -0.786, "k_mesh": [5, 4, 2], "energy_eV": -588367.9584367431, "stress_GPa": [[0.2275, 0.0059, -0.07], [0.0059, 0.2792, -0.3038], [-0.07, -0.3038, -0.9782]], "total_site_moment_bohr_magnetons": 0.0, "start_made_by": "relaxation in the learned potential PET-OMat", "start_angstrom": {"symbols": ["Cu", "Cu", "Cu", "Cu", "Cu", "Cu", "Cu", "Cu", "Cu", "Cu", "Cu", "Cu", "Cu", "Cu", "Cu", "Cu", "Cu", "Cu", "Cu", "Cu", "Cu", "Cu", "Cu", "Cu", "Cu", "Cu", "Cu", "Cu", "Cu", "Cu", "Cu", "Cu", "Cu", "Cu", "Cu", "Cu", "Cu", "Cu", "Cu", "Cu", "Cu", "Cu", "Cu", "Cu", "Cu", "Cu", "Cu", "Cu", "Cu", "Cu", "Cu", "Cu", "Cu", "Cu", "Cu", "Cu", "Cu", "Cu", "Cu", "Cu", "Cu", "Cu", "Cu", "Cu", "Cu", "Cu", "Cu", "Cu", "Cu", "Cu", "Cu", "Cu", "Cu", "Cu", "Cu", "Cu", "Cu", "Cu", "Cu", "Cu", "Cu", "Cu", "Cu", "Cu", "Cu", "Cu", "Tl", "Cu"], "cell": [[7.1536, 0.0, 0.0], [0.0, 7.997968, 0.0], [1.758593, 0.866447, 18.300013]], "positions": [[3.565014, 0.937678, 14.142887], [5.346298, 2.409777, 15.27225], [3.558295, 3.999076, 15.778648], [3.557445, 1.554398, 16.687696], [5.343351, 3.199874, 17.522459], [7.164587, -0.08768, 0.001989], [1.796388, 1.485719, 0.760241], [3.584418, 3.121119, 1.576432], [3.565395, 0.692013, 2.479565], [1.795399, 2.289657, 3.035738], [1.79057, 7.969718, 4.208019], [5.356243, 2.557331, 13.016912], [3.565482, 4.142436, 12.476106], [3.570408, 1.713923, 11.600344], [5.357675, 3.363305, 10.751769], [1.781598, 0.950044, 10.030632], [3.568588, 2.561806, 9.202863], [5.359841, 4.168231, 8.369328], [1.783316, 1.754844, 7.649939], [3.578562, 3.349625, 6.788016], [3.601296, 0.95929, 5.939489], [1.785389, 2.378157, 5.320672], [5.351252, 4.939332, 14.145183], [7.134413, 6.417086, 15.292628], [5.346428, 7.999025, 15.795493], [5.344629, 5.560517, 16.69732], [7.133148, 7.207742, 17.557192], [1.797037, 3.912301, -0.01976], [3.583356, 5.500509, 0.785379], [5.372923, 7.144526, 1.645336], [5.371652, 4.700973, 2.418199], [3.589447, 6.266987, 3.096244], [3.697139, 3.781352, 4.057687], [7.144437, 6.548343, 13.03381], [5.355366, 8.138905, 12.485793], [5.357188, 5.707264, 11.608606], [7.151912, 7.356775, 10.773872], [3.56775, 4.949224, 10.006048], [5.358743, 6.548463, 9.236114], [7.167552, 8.163718, 8.41065], [3.590499, 5.749671, 7.624998], [5.361853, 7.417053, 6.912876], [5.36273, 4.883785, 5.853868], [3.761167, 6.660642, 5.356325], [7.137864, 0.937867, 14.14292], [1.770073, 2.409308, 15.273509], [7.135515, 3.998938, 15.776042], [7.133908, 1.553227, 16.686396], [1.768819, 3.200071, 17.522999], [3.583379, -0.087942, 0.0024], [5.373314, 1.482137, 0.753448], [7.160186, 3.120633, 1.577346], [7.17643, 0.692568, 2.480825], [5.370378, 2.268028, 3.018302], [5.366737, 8.049097, 4.145429], [1.779524, 2.553627, 13.019256], [7.145507, 4.142591, 12.476371], [7.143223, 1.713992, 11.600177], [1.780974, 3.363374, 10.760554], [5.358348, 0.945642, 10.017892], [7.1494, 2.562012, 9.202753], [1.783242, 4.16502, 8.382829], [5.360318, 1.763606, 7.655357], [7.144337, 3.349912, 6.788011], [7.123033, 0.958893, 5.938987], [5.362422, 2.471151, 5.328736], [1.774845, 4.94041, 14.144861], [3.558054, 6.416394, 15.289526], [1.770128, 7.99893, 15.79405], [1.769661, 5.560906, 16.697249], [3.555905, 7.207263, 17.552313], [5.374078, 3.910696, -0.027473], [7.163277, 5.500256, 0.785868], [1.795262, 7.129674, 1.64579], [1.794741, 4.683438, 2.43917], [7.155001, 6.266997, 3.097351], [7.038161, 3.777452, 4.05919], [3.567832, 6.547899, 13.031658], [1.778574, 8.138714, 12.493112], [1.77952, 5.71386, 11.601174], [3.563308, 7.357116, 10.77312], [7.148845, 4.948881, 10.005909], [1.782069, 6.550413, 9.188776], [3.552643, 8.163521, 8.409936], [7.130156, 5.74929, 7.625731], [1.784577, 7.418321, 6.77408], [1.787364, 5.015834, 5.426909], [6.965093, 6.659127, 5.356998]]}, "relaxed_by_dft_angstrom": {"symbols": ["Cu", "Cu", "Cu", "Cu", "Cu", "Cu", "Cu", "Cu", "Cu", "Cu", "Cu", "Cu", "Cu", "Cu", "Cu", "Cu", "Cu", "Cu", "Cu", "Cu", "Cu", "Cu", "Cu", "Cu", "Cu", "Cu", "Cu", "Cu", "Cu", "Cu", "Cu", "Cu", "Cu", "Cu", "Cu", "Cu", "Cu", "Cu", "Cu", "Cu", "Cu", "Cu", "Cu", "Cu", "Cu", "Cu", "Cu", "Cu", "Cu", "Cu", "Cu", "Cu", "Cu", "Cu", "Cu", "Cu", "Cu", "Cu", "Cu", "Cu", "Cu", "Cu", "Cu", "Cu", "Cu", "Cu", "Cu", "Cu", "Cu", "Cu", "Cu", "Cu", "Cu", "Cu", "Cu", "Cu", "Cu", "Cu", "Cu", "Cu", "Cu", "Cu", "Cu", "Cu", "Cu", "Cu", "Tl", "Cu"], "cell": [[7.1536, 0.0, 0.0], [0.0, 7.997968, 0.0], [1.758593, 0.866447, 18.300013]], "positions": [[3.5641, 0.925741, 14.14164], [5.346023, 2.403586, 15.269547], [3.558611, 3.994106, 15.790215], [3.557072, 1.552935, 16.688113], [5.343995, 3.19749, 17.521816], [7.164857, -0.087127, 0.004572], [1.79583, 1.490696, 0.760465], [3.584248, 3.126173, 1.57899], [3.565414, 0.70129, 2.472384], [1.795364, 2.295544, 3.036884], [1.790222, 7.971219, 4.204356], [5.35704, 2.549333, 13.017276], [3.56653, 4.135456, 12.467284], [3.57093, 1.712138, 11.601972], [5.358011, 3.360985, 10.751663], [1.782059, 0.951907, 10.029601], [3.567263, 2.562864, 9.20197], [5.359814, 4.170632, 8.372109], [1.783766, 1.757461, 7.646198], [3.580552, 3.348806, 6.788571], [3.601584, 0.959407, 5.946017], [1.784723, 2.372157, 5.315245], [5.351534, 4.930006, 14.14202], [7.13511, 6.413225, 15.287953], [5.346601, 7.993977, 15.813478], [5.344518, 5.557438, 16.69437], [7.133142, 7.204715, 17.556493], [1.796736, 3.91248, -0.018278], [3.58193, 5.502606, 0.784677], [5.372905, 7.149723, 1.646436], [5.371127, 4.710512, 2.411962], [3.587737, 6.277914, 3.093067], [3.699452, 3.797198, 4.060255], [7.14441, 6.540529, 13.031609], [5.355563, 8.131822, 12.47297], [5.3571, 5.706569, 11.608218], [7.152524, 7.354983, 10.768559], [3.566777, 4.949481, 10.009056], [5.358866, 6.550514, 9.232047], [7.168256, 8.16736, 8.406032], [3.592589, 5.753201, 7.627863], [5.361946, 7.418661, 6.907594], [5.362433, 4.887966, 5.876868], [3.760564, 6.658728, 5.351979], [7.137908, 0.924767, 14.141079], [1.770113, 2.404785, 15.270396], [7.135363, 3.99467, 15.789695], [7.134333, 1.552043, 16.686125], [1.768839, 3.197745, 17.522674], [3.582655, -0.087188, 0.004777], [5.373285, 1.487339, 0.754728], [7.160062, 3.126096, 1.580369], [7.175935, 0.701673, 2.473549], [5.370093, 2.277202, 3.021644], [5.366065, 8.051621, 4.146265], [1.77928, 2.546455, 13.018909], [7.144988, 4.136095, 12.464623], [7.142976, 1.712146, 11.601387], [1.781306, 3.360728, 10.760222], [5.358026, 0.948016, 10.016258], [7.151476, 2.562965, 9.202296], [1.783699, 4.165852, 8.384639], [5.360305, 1.767157, 7.654132], [7.142585, 3.348785, 6.78964], [7.122913, 0.958744, 5.946886], [5.363073, 2.47317, 5.328228], [1.774102, 4.930048, 14.141736], [3.558041, 6.412181, 15.284851], [1.770369, 7.994298, 15.811348], [1.770163, 5.557934, 16.695192], [3.556133, 7.204388, 17.551035], [5.374177, 3.911811, -0.027063], [7.164204, 5.502669, 0.786199], [1.794842, 7.132686, 1.644936], [1.794774, 4.689176, 2.43861], [7.155805, 6.277509, 3.094705], [7.035204, 3.794457, 4.061052], [3.568178, 6.540906, 13.030001], [1.778505, 8.132896, 12.479453], [1.779958, 5.7127, 11.601886], [3.562825, 7.355203, 10.768267], [7.150083, 4.949519, 10.007775], [1.782504, 6.551181, 9.185674], [3.552081, 8.167002, 8.405649], [7.128532, 5.753016, 7.628014], [1.784684, 7.421873, 6.77177], [1.786866, 5.011202, 5.457897], [6.965071, 6.657747, 5.352075]]}}, {"cell": "Σ5(210) tilt boundary with one Tl", "site": "in place of one Cu, 0.3 Å from site 1, with like sites only 2.27 Å apart, 10 neighbours at 2.41–2.84 Å and the next at 3.40", "energy_from_the_grain_eV": -0.587, "k_mesh": [5, 4, 2], "energy_eV": -588367.7171722385, "stress_GPa": [[0.1204, 0.001, -0.0649], [0.001, 0.2397, -0.1816], [-0.0649, -0.1816, -1.6601]], "total_site_moment_bohr_magnetons": 0.0, "start_made_by": "relaxation in the learned potential PET-OMat", "start_angstrom": {"symbols": ["Cu", "Cu", "Cu", "Cu", "Cu", "Cu", "Cu", "Cu", "Cu", "Cu", "Cu", "Cu", "Cu", "Cu", "Cu", "Cu", "Cu", "Cu", "Cu", "Cu", "Cu", "Cu", "Cu", "Tl", "Cu", "Cu", "Cu", "Cu", "Cu", "Cu", "Cu", "Cu", "Cu", "Cu", "Cu", "Cu", "Cu", "Cu", "Cu", "Cu", "Cu", "Cu", "Cu", "Cu", "Cu", "Cu", "Cu", "Cu", "Cu", "Cu", "Cu", "Cu", "Cu", "Cu", "Cu", "Cu", "Cu", "Cu", "Cu", "Cu", "Cu", "Cu", "Cu", "Cu", "Cu", "Cu", "Cu", "Cu", "Cu", "Cu", "Cu", "Cu", "Cu", "Cu", "Cu", "Cu", "Cu", "Cu", "Cu", "Cu", "Cu", "Cu", "Cu", "Cu", "Cu", "Cu", "Cu", "Cu"], "cell": [[7.1536, 0.0, 0.0], [0.0, 7.997968, 0.0], [1.758593, 0.866447, 18.300013]], "positions": [[3.564566, 0.903155, 14.125881], [5.291192, 2.619212, 15.271082], [3.558195, 4.207773, 15.889757], [3.555922, 1.820028, 16.797714], [5.356175, 3.393471, 17.579599], [7.162418, 0.120913, 0.090925], [1.795136, 1.694057, 0.84179], [3.589004, 3.332156, 1.664658], [3.579544, 0.898555, 2.583129], [1.794367, 2.491524, 3.082409], [1.792401, 7.971519, 4.21118], [5.28429, 2.38771, 12.985486], [3.567776, 3.986453, 12.377223], [3.568814, 1.504974, 11.53951], [5.356576, 3.166658, 10.70406], [1.782692, 0.767582, 9.957497], [3.571296, 2.366848, 9.144299], [5.371092, 3.981433, 8.331782], [1.784609, 1.573844, 7.588732], [3.57408, 3.219729, 6.75477], [3.574886, 0.792976, 5.860567], [1.789766, 2.381626, 5.334492], [5.257017, 4.849861, 14.063751], [7.130889, 6.725054, 15.085629], [5.229848, 8.275391, 15.950899], [5.313764, 5.734181, 16.765117], [7.132677, 7.414613, 17.624793], [1.795984, 4.096274, 0.082088], [3.58456, 5.682974, 0.82286], [5.373681, 7.339766, 1.683157], [5.370922, 4.892718, 2.565404], [3.581719, 6.47863, 3.071965], [3.580672, 3.977551, 4.20967], [7.146637, 6.217806, 12.734962], [5.404411, 7.968984, 12.461109], [5.293557, 5.528035, 11.486273], [7.147379, 7.210435, 10.632604], [3.570668, 4.750714, 9.906855], [5.355416, 6.379382, 9.120434], [7.149015, 7.994643, 8.298326], [3.572441, 5.569765, 7.571603], [5.359651, 7.222305, 6.737802], [5.364108, 4.790128, 5.865213], [3.574471, 6.37813, 5.323638], [7.14165, 1.26936, 14.157107], [1.823922, 2.622764, 15.271293], [7.133788, 4.132369, 15.836461], [7.133272, 1.763818, 16.726165], [1.754821, 3.393992, 17.579637], [3.583632, 0.120635, 0.093404], [5.373277, 1.684841, 0.820243], [7.154509, 3.331817, 1.664882], [7.161816, 0.897606, 2.586288], [5.371218, 2.48076, 3.075396], [5.365016, 7.971086, 4.21129], [1.851495, 2.387885, 12.986192], [7.144738, 3.867644, 12.469784], [7.14617, 1.539184, 11.56103], [1.783429, 3.166785, 10.703773], [5.358873, 0.768022, 9.957038], [7.148085, 2.373774, 9.150829], [1.773073, 3.98165, 8.330789], [5.360338, 1.574458, 7.587101], [7.14957, 3.216887, 6.746373], [7.151395, 0.796189, 5.847378], [5.358374, 2.381852, 5.330162], [1.871217, 4.853427, 14.062011], [3.556323, 6.585067, 15.269946], [1.883065, 8.276525, 15.944847], [1.798001, 5.734167, 16.763959], [3.554172, 7.389214, 17.599332], [5.373527, 4.106143, 0.052236], [7.160439, 5.683514, 0.825343], [1.793125, 7.33535, 1.674056], [1.79392, 4.893901, 2.565487], [7.160776, 6.476788, 3.079742], [7.153618, 3.975768, 4.209459], [3.568728, 6.427066, 12.981726], [1.732752, 7.969115, 12.462777], [1.84528, 5.528931, 11.485003], [3.570847, 7.183769, 10.693585], [7.147295, 4.768541, 9.98817], [1.787653, 6.379661, 9.119756], [3.572413, 7.985399, 8.323234], [7.149265, 5.569444, 7.593252], [1.787307, 7.222349, 6.737068], [1.785277, 4.789966, 5.86318], [7.150467, 6.37668, 5.334227]]}, "relaxed_by_dft_angstrom": {"symbols": ["Cu", "Cu", "Cu", "Cu", "Cu", "Cu", "Cu", "Cu", "Cu", "Cu", "Cu", "Cu", "Cu", "Cu", "Cu", "Cu", "Cu", "Cu", "Cu", "Cu", "Cu", "Cu", "Cu", "Tl", "Cu", "Cu", "Cu", "Cu", "Cu", "Cu", "Cu", "Cu", "Cu", "Cu", "Cu", "Cu", "Cu", "Cu", "Cu", "Cu", "Cu", "Cu", "Cu", "Cu", "Cu", "Cu", "Cu", "Cu", "Cu", "Cu", "Cu", "Cu", "Cu", "Cu", "Cu", "Cu", "Cu", "Cu", "Cu", "Cu", "Cu", "Cu", "Cu", "Cu", "Cu", "Cu", "Cu", "Cu", "Cu", "Cu", "Cu", "Cu", "Cu", "Cu", "Cu", "Cu", "Cu", "Cu", "Cu", "Cu", "Cu", "Cu", "Cu", "Cu", "Cu", "Cu", "Cu", "Cu"], "cell": [[7.1536, 0.0, 0.0], [0.0, 7.997968, 0.0], [1.758593, 0.866447, 18.300013]], "positions": [[3.564844, 0.90565, 14.131608], [5.297391, 2.608337, 15.271347], [3.558783, 4.19859, 15.892737], [3.555973, 1.811944, 16.792368], [5.353001, 3.387493, 17.578902], [7.162012, 0.118975, 0.092196], [1.795101, 1.692992, 0.840606], [3.58936, 3.333918, 1.6641], [3.578814, 0.90471, 2.570153], [1.793784, 2.498467, 3.083063], [1.79225, 7.981583, 4.212619], [5.292718, 2.391133, 12.989939], [3.567704, 3.984006, 12.377434], [3.569203, 1.508612, 11.546407], [5.354804, 3.163212, 10.705285], [1.782534, 0.766489, 9.957915], [3.571417, 2.365868, 9.145231], [5.373143, 3.980781, 8.330891], [1.783836, 1.577086, 7.588854], [3.573438, 3.222165, 6.753229], [3.575193, 0.798646, 5.869945], [1.790935, 2.386821, 5.331623], [5.257015, 4.841601, 14.066349], [7.131603, 6.703232, 15.086191], [5.235157, 8.264733, 15.960301], [5.309931, 5.730731, 16.769155], [7.132934, 7.410331, 17.626059], [1.795613, 4.093518, 0.082095], [3.583883, 5.685794, 0.824812], [5.37309, 7.342742, 1.683991], [5.370651, 4.897344, 2.545298], [3.582838, 6.483386, 3.076454], [3.58269, 3.990609, 4.209391], [7.147444, 6.227841, 12.726295], [5.39577, 7.969737, 12.448873], [5.292249, 5.525775, 11.48532], [7.147131, 7.209901, 10.625283], [3.571151, 4.746973, 9.905592], [5.353478, 6.380425, 9.119192], [7.1489, 7.994038, 8.293343], [3.571987, 5.57283, 7.572988], [5.359208, 7.225759, 6.733746], [5.364185, 4.796802, 5.879317], [3.574203, 6.383893, 5.323656], [7.141145, 1.244491, 14.1568], [1.817877, 2.61235, 15.271721], [7.133766, 4.12167, 15.863404], [7.133685, 1.755283, 16.725542], [1.758432, 3.387855, 17.579318], [3.583777, 0.1187, 0.094212], [5.372712, 1.687945, 0.818548], [7.153642, 3.333284, 1.663917], [7.161635, 0.904423, 2.573064], [5.370885, 2.485284, 3.077889], [5.364346, 7.984621, 4.210514], [1.843329, 2.390629, 12.990845], [7.144865, 3.876049, 12.446001], [7.145975, 1.535403, 11.565173], [1.78563, 3.162927, 10.705329], [5.358834, 0.766932, 9.957936], [7.148204, 2.373259, 9.15295], [1.771435, 3.980782, 8.329951], [5.36123, 1.578188, 7.587975], [7.15049, 3.218464, 6.742328], [7.150658, 0.802118, 5.855978], [5.35706, 2.388893, 5.329277], [1.870724, 4.845398, 14.065108], [3.557124, 6.579576, 15.270482], [1.879126, 8.266066, 15.953411], [1.802403, 5.729916, 16.76637], [3.553984, 7.384895, 17.601838], [5.373615, 4.10584, 0.051415], [7.160432, 5.685841, 0.826184], [1.792949, 7.336869, 1.678439], [1.792943, 4.900383, 2.553229], [7.158651, 6.48277, 3.082673], [7.150844, 3.98868, 4.209277], [3.568817, 6.422984, 12.984513], [1.74216, 7.97, 12.447874], [1.847221, 5.526108, 11.483659], [3.571098, 7.182241, 10.696275], [7.147385, 4.76856, 9.987969], [1.789873, 6.380858, 9.119194], [3.572332, 7.986647, 8.321204], [7.149966, 5.572817, 7.594107], [1.787842, 7.225139, 6.733733], [1.785177, 4.795394, 5.872658], [7.150585, 6.381693, 5.333269]]}}, {"cell": "clean Σ9(221) tilt boundary", "dft_version": "0.2.0", "k_mesh": [4, 4, 2], "energy_eV": -636592.3994712739, "stress_GPa": [[0.9708, -0.0, -0.0], [-0.0, -0.3315, -0.0619], [-0.0, -0.0619, -0.0917]], "total_site_moment_bohr_magnetons": 0.0, "start_made_by": "relaxation in the learned potential PET-OMat", "start_angstrom": {"symbols": ["Cu", "Cu", "Cu", "Cu", "Cu", "Cu", "Cu", "Cu", "Cu", "Cu", "Cu", "Cu", "Cu", "Cu", "Cu", "Cu", "Cu", "Cu", "Cu", "Cu", "Cu", "Cu", "Cu", "Cu", "Cu", "Cu", "Cu", "Cu", "Cu", "Cu", "Cu", "Cu", "Cu", "Cu", "Cu", "Cu", "Cu", "Cu", "Cu", "Cu", "Cu", "Cu", "Cu", "Cu", "Cu", "Cu", "Cu", "Cu", "Cu", "Cu", "Cu", "Cu", "Cu", "Cu", "Cu", "Cu", "Cu", "Cu", "Cu", "Cu", "Cu", "Cu", "Cu", "Cu", "Cu", "Cu", "Cu", "Cu", "Cu", "Cu", "Cu", "Cu", "Cu", "Cu", "Cu", "Cu", "Cu", "Cu", "Cu", "Cu", "Cu", "Cu", "Cu", "Cu", "Cu", "Cu", "Cu", "Cu", "Cu", "Cu", "Cu", "Cu", "Cu", "Cu", "Cu", "Cu"], "cell": [[7.587539, -0.0, -0.0], [-0.0, 7.587539, -0.0], [-0.0, 2.402721, 19.598203]], "positions": [[5.68812, 9.375625, 15.15162], [6.95271, 3.921961, 15.783178], [5.68812, 6.052104, 16.300645], [6.95271, 8.132839, 16.919518], [5.68812, 2.650113, 17.546011], [6.95271, 4.77967, 18.116128], [5.68812, 6.873918, 18.711357], [6.95271, 8.972831, 19.317715], [0.629761, 1.107482, 0.306869], [1.894351, 3.206395, 0.913228], [0.629761, 5.300643, 1.508456], [1.894351, 7.430201, 2.078573], [0.629761, 1.947474, 2.705067], [1.894351, 4.02821, 3.323939], [0.629761, 6.158352, 3.841406], [1.894351, 0.704688, 4.472964], [6.95271, 7.332763, 14.467547], [6.95271, 3.095107, 13.490438], [5.68812, 5.159107, 13.942937], [0.629761, 6.926762, 12.363475], [6.95271, 8.973816, 11.868933], [0.629761, 3.618457, 11.425226], [6.95271, 5.651525, 10.679329], [0.629761, 7.741264, 10.023437], [6.95271, 2.33905, 9.601147], [0.629761, 4.428788, 8.945255], [6.95271, 6.461857, 8.199358], [0.629761, 1.106497, 7.755652], [6.95271, 3.153552, 7.26111], [1.894351, 4.921206, 5.681647], [0.629761, 6.985206, 6.134146], [0.629761, 2.74755, 5.157038], [0.629761, 9.375625, 15.15162], [1.894351, 3.921961, 15.783178], [0.629761, 6.052104, 16.300645], [1.894351, 8.132839, 16.919518], [0.629761, 2.650113, 17.546011], [1.894351, 4.77967, 18.116128], [0.629761, 6.873918, 18.711357], [1.894351, 8.972831, 19.317715], [3.15894, 1.107482, 0.306869], [4.42353, 3.206395, 0.913228], [3.15894, 5.300643, 1.508456], [4.42353, 7.430201, 2.078573], [3.15894, 1.947474, 2.705067], [4.42353, 4.02821, 3.323939], [3.15894, 6.158352, 3.841406], [4.42353, 0.704688, 4.472964], [1.894351, 7.332763, 14.467547], [1.894351, 3.095107, 13.490438], [0.629761, 5.159107, 13.942937], [3.15894, 6.926762, 12.363475], [1.894351, 8.973816, 11.868933], [3.15894, 3.618457, 11.425226], [1.894351, 5.651525, 10.679329], [3.15894, 7.741264, 10.023437], [1.894351, 2.33905, 9.601147], [3.15894, 4.428788, 8.945255], [1.894351, 6.461857, 8.199358], [3.15894, 1.106497, 7.755652], [1.894351, 3.153552, 7.26111], [4.42353, 4.921206, 5.681647], [3.15894, 6.985206, 6.134146], [3.15894, 2.74755, 5.157038], [3.15894, 9.375625, 15.15162], [4.42353, 3.921961, 15.783178], [3.15894, 6.052104, 16.300645], [4.42353, 8.132839, 16.919518], [3.15894, 2.650113, 17.546011], [4.42353, 4.77967, 18.116128], [3.15894, 6.873918, 18.711357], [4.42353, 8.972831, 19.317715], [5.68812, 1.107482, 0.306869], [6.95271, 3.206395, 0.913228], [5.68812, 5.300643, 1.508456], [6.95271, 7.430201, 2.078573], [5.68812, 1.947474, 2.705067], [6.95271, 4.02821, 3.323939], [5.68812, 6.158352, 3.841406], [6.95271, 0.704688, 4.472964], [4.42353, 7.332763, 14.467547], [4.42353, 3.095107, 13.490438], [3.15894, 5.159107, 13.942937], [5.68812, 6.926762, 12.363475], [4.42353, 8.973816, 11.868933], [5.68812, 3.618457, 11.425226], [4.42353, 5.651525, 10.679329], [5.68812, 7.741264, 10.023437], [4.42353, 2.33905, 9.601147], [5.68812, 4.428788, 8.945255], [4.42353, 6.461857, 8.199358], [5.68812, 1.106497, 7.755652], [4.42353, 3.153552, 7.26111], [6.95271, 4.921206, 5.681647], [5.68812, 6.985206, 6.134146], [5.68812, 2.74755, 5.157038]]}, "relaxed_by_dft_angstrom": {"symbols": ["Cu", "Cu", "Cu", "Cu", "Cu", "Cu", "Cu", "Cu", "Cu", "Cu", "Cu", "Cu", "Cu", "Cu", "Cu", "Cu", "Cu", "Cu", "Cu", "Cu", "Cu", "Cu", "Cu", "Cu", "Cu", "Cu", "Cu", "Cu", "Cu", "Cu", "Cu", "Cu", "Cu", "Cu", "Cu", "Cu", "Cu", "Cu", "Cu", "Cu", "Cu", "Cu", "Cu", "Cu", "Cu", "Cu", "Cu", "Cu", "Cu", "Cu", "Cu", "Cu", "Cu", "Cu", "Cu", "Cu", "Cu", "Cu", "Cu", "Cu", "Cu", "Cu", "Cu", "Cu", "Cu", "Cu", "Cu", "Cu", "Cu", "Cu", "Cu", "Cu", "Cu", "Cu", "Cu", "Cu", "Cu", "Cu", "Cu", "Cu", "Cu", "Cu", "Cu", "Cu", "Cu", "Cu", "Cu", "Cu", "Cu", "Cu", "Cu", "Cu", "Cu", "Cu", "Cu", "Cu"], "cell": [[7.587539, 0.0, 0.0], [0.0, 7.587539, 0.0], [0.0, 2.402721, 19.598203]], "positions": [[5.68812, 9.375625, 15.15162], [6.95271, 3.921961, 15.783178], [5.68812, 6.052104, 16.300645], [6.95271, 8.132839, 16.919518], [5.68812, 2.650113, 17.546011], [6.95271, 4.77967, 18.116128], [5.68812, 6.873918, 18.711357], [6.95271, 8.972831, 19.317715], [0.629761, 1.107482, 0.306869], [1.894351, 3.206395, 0.913228], [0.629761, 5.300643, 1.508456], [1.894351, 7.430201, 2.078573], [0.629761, 1.947474, 2.705067], [1.894351, 4.02821, 3.323939], [0.629761, 6.158352, 3.841406], [1.894351, 0.704688, 4.472964], [6.95271, 7.332763, 14.467547], [6.95271, 3.095107, 13.490438], [5.68812, 5.159107, 13.942937], [0.629761, 6.926762, 12.363475], [6.95271, 8.973816, 11.868933], [0.629761, 3.618457, 11.425226], [6.95271, 5.651525, 10.679329], [0.629761, 7.741264, 10.023437], [6.95271, 2.33905, 9.601147], [0.629761, 4.428788, 8.945255], [6.95271, 6.461857, 8.199358], [0.629761, 1.106497, 7.755652], [6.95271, 3.153552, 7.26111], [1.894351, 4.921206, 5.681647], [0.629761, 6.985206, 6.134146], [0.629761, 2.74755, 5.157038], [0.629761, 9.375625, 15.15162], [1.894351, 3.921961, 15.783178], [0.629761, 6.052104, 16.300645], [1.894351, 8.132839, 16.919518], [0.629761, 2.650113, 17.546011], [1.894351, 4.77967, 18.116128], [0.629761, 6.873918, 18.711357], [1.894351, 8.972831, 19.317715], [3.15894, 1.107482, 0.306869], [4.42353, 3.206395, 0.913228], [3.15894, 5.300643, 1.508456], [4.42353, 7.430201, 2.078573], [3.15894, 1.947474, 2.705067], [4.42353, 4.02821, 3.323939], [3.15894, 6.158352, 3.841406], [4.42353, 0.704688, 4.472964], [1.894351, 7.332763, 14.467547], [1.894351, 3.095107, 13.490438], [0.629761, 5.159107, 13.942937], [3.15894, 6.926762, 12.363475], [1.894351, 8.973816, 11.868933], [3.15894, 3.618457, 11.425226], [1.894351, 5.651525, 10.679329], [3.15894, 7.741264, 10.023437], [1.894351, 2.33905, 9.601147], [3.15894, 4.428788, 8.945255], [1.894351, 6.461857, 8.199358], [3.15894, 1.106497, 7.755652], [1.894351, 3.153552, 7.26111], [4.42353, 4.921206, 5.681647], [3.15894, 6.985206, 6.134146], [3.15894, 2.74755, 5.157038], [3.15894, 9.375625, 15.15162], [4.42353, 3.921961, 15.783178], [3.15894, 6.052104, 16.300645], [4.42353, 8.132839, 16.919518], [3.15894, 2.650113, 17.546011], [4.42353, 4.77967, 18.116128], [3.15894, 6.873918, 18.711357], [4.42353, 8.972831, 19.317715], [5.68812, 1.107482, 0.306869], [6.95271, 3.206395, 0.913228], [5.68812, 5.300643, 1.508456], [6.95271, 7.430201, 2.078573], [5.68812, 1.947474, 2.705067], [6.95271, 4.02821, 3.323939], [5.68812, 6.158352, 3.841406], [6.95271, 0.704688, 4.472964], [4.42353, 7.332763, 14.467547], [4.42353, 3.095107, 13.490438], [3.15894, 5.159107, 13.942937], [5.68812, 6.926762, 12.363475], [4.42353, 8.973816, 11.868933], [5.68812, 3.618457, 11.425226], [4.42353, 5.651525, 10.679329], [5.68812, 7.741264, 10.023437], [4.42353, 2.33905, 9.601147], [5.68812, 4.428788, 8.945255], [4.42353, 6.461857, 8.199358], [5.68812, 1.106497, 7.755652], [4.42353, 3.153552, 7.26111], [6.95271, 4.921206, 5.681647], [5.68812, 6.985206, 6.134146], [5.68812, 2.74755, 5.157038]]}}, {"cell": "Σ9(221) tilt boundary with one Tl", "site": "in place of one Cu, 0.2 Å from site 5, with like sites only 2.53 Å apart, 13 neighbours at 2.59–3.23 Å and the next at 3.71", "energy_from_the_grain_eV": -0.485, "k_mesh": [4, 4, 2], "energy_eV": -641418.7919574134, "stress_GPa": [[-0.4702, -0.0, -0.0], [-0.0, -1.5851, -0.3173], [-0.0, -0.3173, -2.1236]], "total_site_moment_bohr_magnetons": 0.0, "start_made_by": "relaxation in the learned potential PET-OMat", "start_angstrom": {"symbols": ["Cu", "Cu", "Cu", "Cu", "Cu", "Cu", "Cu", "Cu", "Cu", "Cu", "Cu", "Cu", "Cu", "Cu", "Cu", "Cu", "Cu", "Cu", "Cu", "Cu", "Cu", "Cu", "Cu", "Cu", "Cu", "Cu", "Cu", "Cu", "Cu", "Cu", "Cu", "Cu", "Cu", "Cu", "Cu", "Cu", "Cu", "Cu", "Cu", "Cu", "Cu", "Cu", "Cu", "Cu", "Cu", "Cu", "Cu", "Cu", "Cu", "Cu", "Cu", "Cu", "Cu", "Cu", "Cu", "Cu", "Cu", "Cu", "Cu", "Cu", "Cu", "Cu", "Cu", "Cu", "Cu", "Cu", "Cu", "Cu", "Cu", "Cu", "Cu", "Cu", "Cu", "Cu", "Cu", "Cu", "Cu", "Cu", "Cu", "Cu", "Cu", "Cu", "Cu", "Cu", "Cu", "Cu", "Cu", "Cu", "Cu", "Cu", "Cu", "Cu", "Cu", "Cu", "Cu", "Tl"], "cell": [[7.587539, 0.0, 0.0], [0.0, 7.587539, 0.0], [0.0, 2.402721, 19.598203]], "positions": [[5.689064, 9.355581, 15.145813], [6.954713, 3.911397, 15.771982], [5.689064, 6.020435, 16.298201], [6.953829, 8.106042, 16.913036], [5.689064, 2.623306, 17.518371], [6.954811, 4.748218, 18.098387], [5.689064, 6.8371, 18.68898], [6.953898, 8.932435, 19.282678], [0.632038, 1.072181, 0.280476], [1.895295, 3.17182, 0.887676], [0.638399, 5.25851, 1.477953], [1.895295, 7.390824, 2.047643], [0.633852, 1.91903, 2.66494], [1.895295, 3.977923, 3.317598], [0.647313, 6.103739, 3.813966], [1.895295, 0.67535, 4.412429], [6.954084, 7.306161, 14.512319], [6.95558, 3.090532, 13.51192], [5.689064, 5.158061, 13.91406], [0.630962, 7.025251, 12.421273], [6.952289, 9.020492, 11.865751], [0.633185, 3.670798, 11.473229], [6.955637, 5.723637, 10.780994], [0.627041, 7.780156, 10.024336], [6.958113, 2.396468, 9.651121], [0.646382, 4.531592, 9.070455], [6.953349, 6.498854, 8.194277], [0.630819, 1.177595, 7.758364], [7.017073, 3.317182, 7.406708], [1.895295, 4.947023, 5.670972], [0.647062, 7.044294, 6.132953], [0.696972, 2.71765, 5.20765], [0.630775, 9.355653, 15.150996], [1.895295, 3.911173, 15.771492], [0.63164, 6.020716, 16.299015], [1.895295, 8.108281, 16.919358], [0.63082, 2.626285, 17.526675], [1.895295, 4.748715, 18.103034], [0.631765, 6.84055, 18.693775], [1.895295, 8.942344, 19.29565], [3.158551, 1.072181, 0.280476], [4.421828, 3.16916, 0.87764], [3.15219, 5.25851, 1.477953], [4.422418, 7.365895, 2.013972], [3.156737, 1.91903, 2.66494], [4.403724, 4.005873, 3.276574], [3.143277, 6.103739, 3.813966], [4.370788, 0.569738, 4.337684], [1.895295, 7.307059, 14.513588], [1.895295, 3.082664, 13.509652], [0.632568, 5.160745, 13.906261], [3.159627, 7.025251, 12.421273], [1.895295, 9.025705, 11.841034], [3.157404, 3.670798, 11.473229], [1.895295, 5.734483, 10.788462], [3.163549, 7.780156, 10.024336], [1.895295, 2.395832, 9.616647], [3.144207, 4.531592, 9.070455], [1.895295, 6.517536, 8.20899], [3.15977, 1.177595, 7.758364], [1.895295, 3.273366, 7.33587], [4.396336, 5.001298, 5.699089], [3.143528, 7.044294, 6.132953], [3.093617, 2.71765, 5.20765], [3.159814, 9.355653, 15.150996], [4.423415, 3.911397, 15.771982], [3.158949, 6.020716, 16.299015], [4.424299, 8.106042, 16.913036], [3.159769, 2.626285, 17.526675], [4.423318, 4.748218, 18.098387], [3.158824, 6.84055, 18.693775], [4.424231, 8.932435, 19.282678], [5.689064, 1.064434, 0.260407], [6.9563, 3.16916, 0.87764], [5.689064, 5.251027, 1.472978], [6.95571, 7.365895, 2.013972], [5.689064, 1.888572, 2.612626], [6.974405, 4.005873, 3.276574], [5.689064, 6.095362, 3.816622], [7.00734, 0.569738, 4.337684], [4.424044, 7.306161, 14.512319], [4.422548, 3.090532, 13.51192], [3.158021, 5.160745, 13.906261], [5.689064, 7.012769, 12.425182], [4.42584, 9.020492, 11.865751], [5.689064, 3.672191, 11.47746], [4.422491, 5.723637, 10.780994], [5.689064, 7.765667, 10.050578], [4.420015, 2.396468, 9.651121], [5.689064, 4.519696, 9.063433], [4.424779, 6.498854, 8.194277], [5.689064, 1.171875, 7.838561], [4.361055, 3.317182, 7.406708], [6.981793, 5.001298, 5.699089], [5.689064, 7.067202, 6.129497], [5.689064, 2.57945, 5.303062]]}, "relaxed_by_dft_angstrom": {"symbols": ["Cu", "Cu", "Cu", "Cu", "Cu", "Cu", "Cu", "Cu", "Cu", "Cu", "Cu", "Cu", "Cu", "Cu", "Cu", "Cu", "Cu", "Cu", "Cu", "Cu", "Cu", "Cu", "Cu", "Cu", "Cu", "Cu", "Cu", "Cu", "Cu", "Cu", "Cu", "Cu", "Cu", "Cu", "Cu", "Cu", "Cu", "Cu", "Cu", "Cu", "Cu", "Cu", "Cu", "Cu", "Cu", "Cu", "Cu", "Cu", "Cu", "Cu", "Cu", "Cu", "Cu", "Cu", "Cu", "Cu", "Cu", "Cu", "Cu", "Cu", "Cu", "Cu", "Cu", "Cu", "Cu", "Cu", "Cu", "Cu", "Cu", "Cu", "Cu", "Cu", "Cu", "Cu", "Cu", "Cu", "Cu", "Cu", "Cu", "Cu", "Cu", "Cu", "Cu", "Cu", "Cu", "Cu", "Cu", "Cu", "Cu", "Cu", "Cu", "Cu", "Cu", "Cu", "Cu", "Tl"], "cell": [[7.587539, 0.0, 0.0], [0.0, 7.587539, 0.0], [0.0, 2.402721, 19.598203]], "positions": [[5.689064, 9.360446, 15.145226], [6.954762, 3.911702, 15.770024], [5.689064, 6.020387, 16.300235], [6.953961, 8.10922, 16.910822], [5.689064, 2.625158, 17.515727], [6.954747, 4.748904, 18.100342], [5.689064, 6.83838, 18.685651], [6.953664, 8.934887, 19.281849], [0.631384, 1.070712, 0.281066], [1.895295, 3.168485, 0.891553], [0.637976, 5.259712, 1.47242], [1.895295, 7.393641, 2.051767], [0.633808, 1.914652, 2.670003], [1.895295, 3.983982, 3.306402], [0.647899, 6.104515, 3.812144], [1.895295, 0.665834, 4.42119], [6.953892, 7.305073, 14.516242], [6.956033, 3.097855, 13.508148], [5.689064, 5.162855, 13.92213], [0.630904, 7.024971, 12.42027], [6.952238, 9.025675, 11.864312], [0.633542, 3.674116, 11.465785], [6.955063, 5.727321, 10.772629], [0.626703, 7.787194, 10.033929], [6.957738, 2.397508, 9.647983], [0.647844, 4.529547, 9.067894], [6.953771, 6.504936, 8.212084], [0.631011, 1.168529, 7.769917], [7.021619, 3.314244, 7.405045], [1.895295, 4.936932, 5.660667], [0.647938, 7.026369, 6.14335], [0.69881, 2.723907, 5.189556], [0.630603, 9.360109, 15.150202], [1.895295, 3.911473, 15.771691], [0.631487, 6.021446, 16.302659], [1.895295, 8.111907, 16.918101], [0.630874, 2.627441, 17.524355], [1.895295, 4.749485, 18.106863], [0.631865, 6.841394, 18.692548], [1.895295, 8.944662, 19.296288], [3.159206, 1.070712, 0.281066], [4.422087, 3.16754, 0.879915], [3.152613, 5.259712, 1.47242], [4.422339, 7.366218, 2.017574], [3.156782, 1.914652, 2.670003], [4.403781, 4.007346, 3.26979], [3.142691, 6.104515, 3.812144], [4.371949, 0.560374, 4.346832], [1.895295, 7.306132, 14.518367], [1.895295, 3.092141, 13.507578], [0.632352, 5.166531, 13.918926], [3.159686, 7.024971, 12.42027], [1.895295, 9.03118, 11.843672], [3.157048, 3.674116, 11.465785], [1.895295, 5.738712, 10.781439], [3.163886, 7.787194, 10.033929], [1.895295, 2.396233, 9.615462], [3.142745, 4.529547, 9.067894], [1.895295, 6.525173, 8.227556], [3.159578, 1.168529, 7.769917], [1.895295, 3.262755, 7.330412], [4.392751, 4.989397, 5.681401], [3.142651, 7.026369, 6.14335], [3.091779, 2.723907, 5.189556], [3.159986, 9.360109, 15.150202], [4.423366, 3.911702, 15.770024], [3.159102, 6.021446, 16.302659], [4.424168, 8.10922, 16.910822], [3.159715, 2.627441, 17.524355], [4.423381, 4.748904, 18.100342], [3.158724, 6.841394, 18.692548], [4.424465, 8.934887, 19.281849], [5.689064, 1.063273, 0.260872], [6.956041, 3.16754, 0.879915], [5.689064, 5.250647, 1.466856], [6.95579, 7.366218, 2.017574], [5.689064, 1.884283, 2.615103], [6.974347, 4.007346, 3.26979], [5.689064, 6.094766, 3.811697], [7.006179, 0.560374, 4.346832], [4.424236, 7.305073, 14.516242], [4.422095, 3.097855, 13.508148], [3.158237, 5.166531, 13.918926], [5.689064, 7.01379, 12.422056], [4.42589, 9.025675, 11.864312], [5.689064, 3.675079, 11.469655], [4.423066, 5.727321, 10.772629], [5.689064, 7.775466, 10.052397], [4.420391, 2.397508, 9.647983], [5.689064, 4.517071, 9.060887], [4.424357, 6.504936, 8.212084], [5.689064, 1.169259, 7.83354], [4.356509, 3.314244, 7.405045], [6.985377, 4.989397, 5.681401], [5.689064, 7.04364, 6.137848], [5.689064, 2.577161, 5.299903]]}}, {"cell": "Σ9(221) tilt boundary with one Tl", "site": "in place of one Cu, 0.3 Å from site 3, with like sites only 2.53 Å apart, 11 neighbours at 2.48–2.82 Å and the next at 3.30", "energy_from_the_grain_eV": -0.476, "k_mesh": [4, 4, 2], "energy_eV": -641418.8067058069, "stress_GPa": [[-0.3251, -0.0, -0.0], [-0.0, -1.8093, -0.0939], [-0.0, -0.0939, -1.7669]], "total_site_moment_bohr_magnetons": 0.0, "start_made_by": "relaxation in the learned potential PET-OMat", "start_angstrom": {"symbols": ["Cu", "Cu", "Cu", "Cu", "Cu", "Cu", "Cu", "Cu", "Cu", "Cu", "Cu", "Cu", "Cu", "Cu", "Cu", "Cu", "Cu", "Cu", "Cu", "Cu", "Cu", "Cu", "Cu", "Cu", "Cu", "Cu", "Cu", "Cu", "Cu", "Cu", "Cu", "Cu", "Cu", "Cu", "Cu", "Cu", "Cu", "Cu", "Cu", "Cu", "Cu", "Cu", "Cu", "Cu", "Cu", "Cu", "Cu", "Cu", "Cu", "Cu", "Cu", "Cu", "Cu", "Cu", "Cu", "Cu", "Cu", "Cu", "Cu", "Cu", "Cu", "Cu", "Cu", "Cu", "Cu", "Cu", "Cu", "Cu", "Cu", "Cu", "Cu", "Cu", "Cu", "Cu", "Cu", "Cu", "Cu", "Cu", "Cu", "Cu", "Cu", "Cu", "Cu", "Cu", "Tl", "Cu", "Cu", "Cu", "Cu", "Cu", "Cu", "Cu", "Cu", "Cu", "Cu", "Cu"], "cell": [[7.587539, 0.0, 0.0], [0.0, 7.587539, 0.0], [0.0, 2.402721, 19.598203]], "positions": [[5.678887, 9.418961, 15.164998], [6.96304, 3.923037, 15.835988], [5.69719, 6.103332, 16.380117], [6.95469, 8.174462, 16.917154], [5.692123, 2.674705, 17.588356], [6.956999, 4.809979, 18.1446], [5.690654, 6.920156, 18.739176], [6.954992, 9.001346, 19.337489], [0.630705, 1.135286, 0.325537], [1.893791, 3.244684, 0.917981], [0.630705, 5.332922, 1.51423], [1.894443, 7.455685, 2.094833], [0.630705, 1.982965, 2.694718], [1.894985, 4.071142, 3.321212], [0.630705, 6.17586, 3.853891], [1.89482, 0.740751, 4.461465], [6.959953, 7.387867, 14.413536], [6.95415, 3.124225, 13.489511], [5.734181, 5.201375, 14.13078], [0.630705, 6.766801, 12.297728], [7.027875, 8.896114, 11.917147], [0.630705, 3.598922, 11.413002], [6.979232, 5.579868, 10.514718], [0.630705, 7.708009, 10.016766], [6.949564, 2.321897, 9.624664], [0.630705, 4.354347, 8.803254], [6.957249, 6.426875, 8.140702], [0.630705, 1.063666, 7.798435], [6.951789, 3.043351, 7.192791], [1.895384, 4.937853, 5.732726], [0.630705, 7.024703, 6.107548], [0.630705, 2.792215, 5.100499], [0.630705, 9.407159, 15.15333], [1.885909, 3.923037, 15.835988], [0.630705, 6.092408, 16.310167], [1.894259, 8.174462, 16.917154], [0.630705, 2.668209, 17.578866], [1.89195, 4.809979, 18.1446], [0.630705, 6.912645, 18.710487], [1.893957, 9.001346, 19.337489], [3.157705, 1.137379, 0.334354], [4.424474, 3.248003, 0.933595], [3.159315, 5.336999, 1.524081], [4.424474, 7.458141, 2.099951], [3.159152, 1.983762, 2.699967], [4.424474, 4.073199, 3.327909], [3.159198, 6.178304, 3.858569], [4.424474, 0.741023, 4.465621], [1.888996, 7.387867, 14.413536], [1.894799, 3.124225, 13.489511], [0.630705, 5.169262, 14.015124], [3.098205, 6.626917, 12.307467], [1.821074, 8.896114, 11.917147], [3.140398, 3.691348, 11.42737], [1.869717, 5.579868, 10.514718], [3.134354, 7.683447, 10.01466], [1.899385, 2.321897, 9.624664], [3.157137, 4.366489, 8.816781], [1.8917, 6.426875, 8.140702], [3.161003, 1.063232, 7.805198], [1.89716, 3.043351, 7.192791], [4.424474, 4.942163, 5.734757], [3.158664, 7.026686, 6.11221], [3.15986, 2.792417, 5.101905], [3.170062, 9.418961, 15.164998], [4.424474, 3.958288, 15.891005], [3.151759, 6.103332, 16.380117], [4.424474, 8.180067, 16.941352], [3.156826, 2.674705, 17.588356], [4.424474, 4.81787, 18.177433], [3.158295, 6.920156, 18.739176], [4.424474, 9.007544, 19.34599], [5.691244, 1.137379, 0.334354], [6.955158, 3.244684, 0.917981], [5.689634, 5.336999, 1.524081], [6.954505, 7.455685, 2.094833], [5.689797, 1.983762, 2.699967], [6.953964, 4.071142, 3.321212], [5.689751, 6.178304, 3.858569], [6.954128, 0.740751, 4.461465], [4.424474, 7.308101, 14.507167], [4.424474, 3.32728, 13.569001], [3.114767, 5.201375, 14.13078], [5.750744, 6.626917, 12.307467], [4.424474, 8.875226, 12.173594], [5.708551, 3.691348, 11.42737], [4.424474, 5.593681, 10.518816], [5.714595, 7.683447, 10.01466], [4.424474, 2.338401, 9.604223], [5.691812, 4.366489, 8.816781], [4.424474, 6.43375, 8.147178], [5.687946, 1.063232, 7.805198], [4.424474, 3.051667, 7.192643], [6.953565, 4.937853, 5.732726], [5.690285, 7.026686, 6.11221], [5.689089, 2.792417, 5.101905]]}, "relaxed_by_dft_angstrom": {"symbols": ["Cu", "Cu", "Cu", "Cu", "Cu", "Cu", "Cu", "Cu", "Cu", "Cu", "Cu", "Cu", "Cu", "Cu", "Cu", "Cu", "Cu", "Cu", "Cu", "Cu", "Cu", "Cu", "Cu", "Cu", "Cu", "Cu", "Cu", "Cu", "Cu", "Cu", "Cu", "Cu", "Cu", "Cu", "Cu", "Cu", "Cu", "Cu", "Cu", "Cu", "Cu", "Cu", "Cu", "Cu", "Cu", "Cu", "Cu", "Cu", "Cu", "Cu", "Cu", "Cu", "Cu", "Cu", "Cu", "Cu", "Cu", "Cu", "Cu", "Cu", "Cu", "Cu", "Cu", "Cu", "Cu", "Cu", "Cu", "Cu", "Cu", "Cu", "Cu", "Cu", "Cu", "Cu", "Cu", "Cu", "Cu", "Cu", "Cu", "Cu", "Cu", "Cu", "Cu", "Cu", "Tl", "Cu", "Cu", "Cu", "Cu", "Cu", "Cu", "Cu", "Cu", "Cu", "Cu", "Cu"], "cell": [[7.587539, 0.0, 0.0], [0.0, 7.587539, 0.0], [0.0, 2.402721, 19.598203]], "positions": [[5.680881, 9.428719, 15.167015], [6.962548, 3.926938, 15.833271], [5.696336, 6.106309, 16.377178], [6.955035, 8.180868, 16.918124], [5.692236, 2.677752, 17.585059], [6.956206, 4.813164, 18.145653], [5.690522, 6.922513, 18.735635], [6.954963, 9.004603, 19.338295], [0.630705, 1.135421, 0.324917], [1.894073, 3.244182, 0.919532], [0.630705, 5.332295, 1.512073], [1.894373, 7.455766, 2.096852], [0.630705, 1.980292, 2.697426], [1.895527, 4.070414, 3.318609], [0.630705, 6.175828, 3.853836], [1.894827, 0.735485, 4.462978], [6.960591, 7.3835, 14.437312], [6.957389, 3.137719, 13.483572], [5.730979, 5.206785, 14.130003], [0.630705, 6.785953, 12.308642], [7.027862, 8.908292, 11.905635], [0.630705, 3.58586, 11.392257], [6.978166, 5.579636, 10.532284], [0.630705, 7.700255, 10.015305], [6.94953, 2.308381, 9.610866], [0.630705, 4.347463, 8.824529], [6.957697, 6.418957, 8.148968], [0.630705, 1.059047, 7.795639], [6.951745, 3.048976, 7.197945], [1.894988, 4.93106, 5.718782], [0.630705, 7.014071, 6.111469], [0.630705, 2.792509, 5.098378], [0.630705, 9.415399, 15.151558], [1.886401, 3.926938, 15.833271], [0.630705, 6.09168, 16.316881], [1.893914, 8.180868, 16.918124], [0.630705, 2.671967, 17.576277], [1.892742, 4.813164, 18.145653], [0.630705, 6.916206, 18.70996], [1.893986, 9.004603, 19.338295], [3.158128, 1.137198, 0.332933], [4.424474, 3.247366, 0.934635], [3.159506, 5.336854, 1.520421], [4.424474, 7.458039, 2.102596], [3.159158, 1.980528, 2.701822], [4.424474, 4.072395, 3.324697], [3.159123, 6.177902, 3.857516], [4.424474, 0.735432, 4.468285], [1.888358, 7.3835, 14.437312], [1.891559, 3.137719, 13.483572], [0.630705, 5.18028, 14.022412], [3.094222, 6.642847, 12.316537], [1.821087, 8.908292, 11.905635], [3.137716, 3.673134, 11.407142], [1.870783, 5.579636, 10.532284], [3.134105, 7.676252, 10.00932], [1.899419, 2.308381, 9.610866], [3.157921, 4.362181, 8.835044], [1.891252, 6.418957, 8.148968], [3.16101, 1.058136, 7.798412], [1.897203, 3.048976, 7.197945], [4.424474, 4.935231, 5.721538], [3.158367, 7.013963, 6.115195], [3.160019, 2.79252, 5.099814], [3.168068, 9.428719, 15.167015], [4.424474, 3.961821, 15.887251], [3.152613, 6.106309, 16.377178], [4.424474, 8.186243, 16.939804], [3.156712, 2.677752, 17.585059], [4.424474, 4.820988, 18.176396], [3.158427, 6.922513, 18.735635], [4.424474, 9.010611, 19.345323], [5.690821, 1.137198, 0.332933], [6.954876, 3.244182, 0.919532], [5.689443, 5.336854, 1.520421], [6.954576, 7.455766, 2.096852], [5.689791, 1.980528, 2.701822], [6.953422, 4.070414, 3.318609], [5.689826, 6.177902, 3.857516], [6.954122, 0.735485, 4.462978], [4.424474, 7.319739, 14.512487], [4.424474, 3.332948, 13.565158], [3.11797, 5.206785, 14.130003], [5.754726, 6.642847, 12.316537], [4.424474, 8.881558, 12.161869], [5.711233, 3.673134, 11.407142], [4.424474, 5.59009, 10.53791], [5.714844, 7.676252, 10.00932], [4.424474, 2.325067, 9.590678], [5.691028, 4.362181, 8.835044], [4.424474, 6.428199, 8.15647], [5.687939, 1.058136, 7.798412], [4.424474, 3.055747, 7.196724], [6.95396, 4.93106, 5.718782], [5.690582, 7.013963, 6.115195], [5.68893, 2.79252, 5.099814]]}}, {"cell": "Σ9(221) tilt boundary with one Tl", "site": "in place of one Cu, 0.1 Å from site 2, with like sites only 2.53 Å apart, 10 neighbours at 2.52–2.67 Å and the next at 3.38", "energy_from_the_grain_eV": -0.394, "k_mesh": [4, 4, 2], "energy_eV": -641418.6622546737, "stress_GPa": [[-0.5522, -0.0, -0.0], [-0.0, -1.8463, 0.3468], [-0.0, 0.3468, -2.591]], "total_site_moment_bohr_magnetons": 0.0, "start_made_by": "relaxation in the learned potential PET-OMat", "start_angstrom": {"symbols": ["Cu", "Cu", "Cu", "Cu", "Cu", "Cu", "Cu", "Cu", "Cu", "Cu", "Cu", "Cu", "Cu", "Cu", "Cu", "Cu", "Cu", "Cu", "Cu", "Cu", "Cu", "Cu", "Cu", "Cu", "Cu", "Cu", "Cu", "Cu", "Cu", "Cu", "Cu", "Cu", "Cu", "Cu", "Cu", "Cu", "Cu", "Cu", "Cu", "Cu", "Cu", "Cu", "Cu", "Cu", "Cu", "Cu", "Cu", "Cu", "Cu", "Cu", "Cu", "Cu", "Cu", "Cu", "Cu", "Cu", "Cu", "Cu", "Cu", "Cu", "Tl", "Cu", "Cu", "Cu", "Cu", "Cu", "Cu", "Cu", "Cu", "Cu", "Cu", "Cu", "Cu", "Cu", "Cu", "Cu", "Cu", "Cu", "Cu", "Cu", "Cu", "Cu", "Cu", "Cu", "Cu", "Cu", "Cu", "Cu", "Cu", "Cu", "Cu", "Cu", "Cu", "Cu", "Cu", "Cu"], "cell": [[7.587539, 0.0, 0.0], [0.0, 7.587539, 0.0], [0.0, 2.402721, 19.598203]], "positions": [[5.689064, 9.375367, 15.167322], [6.951869, 3.930057, 15.789425], [5.689064, 6.055095, 16.307438], [6.952928, 8.141874, 16.923572], [5.689064, 2.666581, 17.540204], [6.95352, 4.794376, 18.110155], [5.689064, 6.890536, 18.702589], [6.951224, 8.99664, 19.296348], [0.629562, 1.125045, 0.282048], [1.895295, 3.223218, 0.868955], [0.626863, 5.335753, 1.460592], [1.895295, 7.452963, 2.040056], [0.627994, 1.959998, 2.656132], [1.895295, 4.065175, 3.208251], [0.60829, 6.213263, 3.785772], [1.895295, 0.725283, 4.444253], [6.952292, 7.33032, 14.505435], [6.947842, 3.086306, 13.518527], [5.689064, 5.156767, 13.944351], [0.62278, 6.932207, 12.427935], [6.9554, 8.966343, 11.896512], [0.627269, 3.586232, 11.483724], [6.937324, 5.636513, 10.787301], [0.628613, 7.679398, 10.095989], [6.945992, 2.303221, 9.63578], [0.588597, 4.430337, 9.107039], [6.947697, 6.399204, 8.205928], [0.582482, 1.00133, 7.866741], [6.883531, 3.139899, 7.269773], [1.895295, 5.018321, 5.460521], [0.631823, 7.003384, 6.130185], [0.582352, 2.799328, 4.993402], [0.630102, 9.375391, 15.160848], [1.895295, 3.929468, 15.794629], [0.630419, 6.056912, 16.307299], [1.895295, 8.141723, 16.918653], [0.62939, 2.662677, 17.535538], [1.895295, 4.791913, 18.104903], [0.62953, 6.889997, 18.694932], [1.895295, 8.99334, 19.289352], [3.161027, 1.125045, 0.282048], [4.425443, 3.230026, 0.890698], [3.163726, 5.335753, 1.460592], [4.431894, 7.461538, 2.048614], [3.162595, 1.959998, 2.656132], [4.432317, 4.081516, 3.264877], [3.1823, 6.213263, 3.785772], [4.429104, 0.722174, 4.458385], [1.895295, 7.330856, 14.500007], [1.895295, 3.099508, 13.5278], [0.628643, 5.149667, 13.962289], [3.167809, 6.932207, 12.427935], [1.895295, 8.94635, 11.960463], [3.16332, 3.586232, 11.483724], [1.895295, 5.626636, 10.796981], [3.161976, 7.679398, 10.095989], [1.895295, 2.270298, 9.720253], [3.201992, 4.430337, 9.107039], [1.895295, 6.415615, 8.235327], [3.208107, 1.00133, 7.866741], [1.895295, 3.206757, 7.212286], [4.429754, 4.936522, 5.660872], [3.158766, 7.003384, 6.130185], [3.208237, 2.799328, 4.993402], [3.160487, 9.375391, 15.160848], [4.426259, 3.930057, 15.789425], [3.16017, 6.056912, 16.307299], [4.425201, 8.141874, 16.923572], [3.161199, 2.662677, 17.535538], [4.424608, 4.794376, 18.110155], [3.161059, 6.889997, 18.694932], [4.426904, 8.99664, 19.296348], [5.689064, 1.134028, 0.291851], [6.952685, 3.230026, 0.890698], [5.689064, 5.337082, 1.478031], [6.946234, 7.461538, 2.048614], [5.689064, 1.978097, 2.689385], [6.945812, 4.081516, 3.264877], [5.689064, 6.194012, 3.823635], [6.949024, 0.722174, 4.458385], [4.425836, 7.33032, 14.505435], [4.430286, 3.086306, 13.518527], [3.161946, 5.149667, 13.962289], [5.689064, 6.959835, 12.418433], [4.422728, 8.966343, 11.896512], [5.689064, 3.583595, 11.45794], [4.440805, 5.636513, 10.787301], [5.689064, 7.698299, 10.052608], [4.432136, 2.303221, 9.63578], [5.689064, 4.408847, 9.023751], [4.430431, 6.399204, 8.205928], [5.689064, 1.059446, 7.798314], [4.494597, 3.139899, 7.269773], [6.948374, 4.936522, 5.660872], [5.689064, 6.996758, 6.132004], [5.689064, 2.782437, 5.112935]]}, "relaxed_by_dft_angstrom": {"symbols": ["Cu", "Cu", "Cu", "Cu", "Cu", "Cu", "Cu", "Cu", "Cu", "Cu", "Cu", "Cu", "Cu", "Cu", "Cu", "Cu", "Cu", "Cu", "Cu", "Cu", "Cu", "Cu", "Cu", "Cu", "Cu", "Cu", "Cu", "Cu", "Cu", "Cu", "Cu", "Cu", "Cu", "Cu", "Cu", "Cu", "Cu", "Cu", "Cu", "Cu", "Cu", "Cu", "Cu", "Cu", "Cu", "Cu", "Cu", "Cu", "Cu", "Cu", "Cu", "Cu", "Cu", "Cu", "Cu", "Cu", "Cu", "Cu", "Cu", "Cu", "Tl", "Cu", "Cu", "Cu", "Cu", "Cu", "Cu", "Cu", "Cu", "Cu", "Cu", "Cu", "Cu", "Cu", "Cu", "Cu", "Cu", "Cu", "Cu", "Cu", "Cu", "Cu", "Cu", "Cu", "Cu", "Cu", "Cu", "Cu", "Cu", "Cu", "Cu", "Cu", "Cu", "Cu", "Cu", "Cu"], "cell": [[7.587539, 0.0, 0.0], [0.0, 7.587539, 0.0], [0.0, 2.402721, 19.598203]], "positions": [[5.689064, 9.38256, 15.166887], [6.951451, 3.931284, 15.788085], [5.689064, 6.056944, 16.311347], [6.953306, 8.146776, 16.922272], [5.689064, 2.667864, 17.538157], [6.953746, 4.796176, 18.112456], [5.689064, 6.892117, 18.701356], [6.951697, 8.998344, 19.297229], [0.630221, 1.122643, 0.280587], [1.895295, 3.221646, 0.870506], [0.627152, 5.333822, 1.458404], [1.895295, 7.450258, 2.043122], [0.629095, 1.955258, 2.655789], [1.895295, 4.064502, 3.207974], [0.608289, 6.209065, 3.787442], [1.895295, 0.716679, 4.44404], [6.952196, 7.331343, 14.511628], [6.946328, 3.095873, 13.512821], [5.689064, 5.164917, 13.95631], [0.622346, 6.934783, 12.429508], [6.956644, 8.97205, 11.891697], [0.626764, 3.586337, 11.474336], [6.93756, 5.639621, 10.784304], [0.629839, 7.682151, 10.100853], [6.947654, 2.3031, 9.63039], [0.589686, 4.43213, 9.105849], [6.946214, 6.405455, 8.223826], [0.582773, 0.991263, 7.871756], [6.881656, 3.13267, 7.267874], [1.895295, 5.012019, 5.461953], [0.629216, 6.994771, 6.133402], [0.583702, 2.798281, 4.985831], [0.629824, 9.382925, 15.158263], [1.895295, 3.931296, 15.792494], [0.630507, 6.058327, 16.309112], [1.895295, 8.147223, 16.916392], [0.629508, 2.664645, 17.531919], [1.895295, 4.793412, 18.10595], [0.629893, 6.891348, 18.692809], [1.895295, 8.994863, 19.289765], [3.160368, 1.122643, 0.280587], [4.425366, 3.228115, 0.892215], [3.163438, 5.333822, 1.458404], [4.432066, 7.460169, 2.051056], [3.161494, 1.955258, 2.655789], [4.432376, 4.079842, 3.263059], [3.182301, 6.209065, 3.787442], [4.429531, 0.71573, 4.457608], [1.895295, 7.331728, 14.505411], [1.895295, 3.108603, 13.522387], [0.628329, 5.155939, 13.970994], [3.168243, 6.934783, 12.429508], [1.895295, 8.951143, 11.957526], [3.163825, 3.586337, 11.474336], [1.895295, 5.627974, 10.795071], [3.16075, 7.682151, 10.100853], [1.895295, 2.268759, 9.718939], [3.200903, 4.43213, 9.105849], [1.895295, 6.413536, 8.24398], [3.207817, 0.991263, 7.871756], [1.895295, 3.195049, 7.213723], [4.429925, 4.929653, 5.650954], [3.161374, 6.994771, 6.133402], [3.206887, 2.798281, 4.985831], [3.160765, 9.382925, 15.158263], [4.426677, 3.931284, 15.788085], [3.160082, 6.058327, 16.309112], [4.424822, 8.146776, 16.922272], [3.161081, 2.664645, 17.531919], [4.424382, 4.796176, 18.112456], [3.160696, 6.891348, 18.692809], [4.426431, 8.998344, 19.297229], [5.689064, 1.131939, 0.289874], [6.952763, 3.228115, 0.892215], [5.689064, 5.335434, 1.476098], [6.946062, 7.460169, 2.051056], [5.689064, 1.973686, 2.688862], [6.945753, 4.079842, 3.263059], [5.689064, 6.193133, 3.825335], [6.948597, 0.71573, 4.457608], [4.425932, 7.331343, 14.511628], [4.4318, 3.095873, 13.512821], [3.162261, 5.155939, 13.970994], [5.689064, 6.96327, 12.419752], [4.421484, 8.97205, 11.891697], [5.689064, 3.58243, 11.443423], [4.440568, 5.639621, 10.784304], [5.689064, 7.706023, 10.061211], [4.430474, 2.3031, 9.63039], [5.689064, 4.408342, 9.02239], [4.431915, 6.405455, 8.223826], [5.689064, 1.05145, 7.807977], [4.496472, 3.13267, 7.267874], [6.948204, 4.929653, 5.650954], [5.689064, 6.987559, 6.138993], [5.689064, 2.782965, 5.102955]]}}, {"cell": "clean Σ5(100) twist boundary", "dft_version": "0.2.0", "k_mesh": [4, 4, 2], "energy_eV": -663116.5369925527, "stress_GPa": [[1.9178, -0.0, -0.0], [-0.0, 1.9178, -0.0], [-0.0, -0.0, 0.3681]], "total_site_moment_bohr_magnetons": 0.0, "start_made_by": "relaxation in the learned potential PET-OMat", "start_angstrom": {"symbols": ["Cu", "Cu", "Cu", "Cu", "Cu", "Cu", "Cu", "Cu", "Cu", "Cu", "Cu", "Cu", "Cu", "Cu", "Cu", "Cu", "Cu", "Cu", "Cu", "Cu", "Cu", "Cu", "Cu", "Cu", "Cu", "Cu", "Cu", "Cu", "Cu", "Cu", "Cu", "Cu", "Cu", "Cu", "Cu", "Cu", "Cu", "Cu", "Cu", "Cu", "Cu", "Cu", "Cu", "Cu", "Cu", "Cu", "Cu", "Cu", "Cu", "Cu", "Cu", "Cu", "Cu", "Cu", "Cu", "Cu", "Cu", "Cu", "Cu", "Cu", "Cu", "Cu", "Cu", "Cu", "Cu", "Cu", "Cu", "Cu", "Cu", "Cu", "Cu", "Cu", "Cu", "Cu", "Cu", "Cu", "Cu", "Cu", "Cu", "Cu", "Cu", "Cu", "Cu", "Cu", "Cu", "Cu", "Cu", "Cu", "Cu", "Cu", "Cu", "Cu", "Cu", "Cu", "Cu", "Cu", "Cu", "Cu", "Cu", "Cu"], "cell": [[7.587539, -2.52918, 0.0], [2.52918, 7.587539, 0.0], [0.0, 0.0, 18.470154]], "positions": [[7.261656, 2.404228, 14.941692], [2.287667, 2.34322, 14.941692], [2.275986, 4.945088, 14.718425], [9.851844, 5.017777, 14.941692], [7.407034, -0.10159, 14.941692], [8.618643, 3.662441, 16.676034], [3.520868, 3.698556, 16.676034], [6.051698, 1.131611, 16.676034], [1.011396, 1.151319, 16.74681], [8.616992, 1.171027, 16.676034], [9.851674, 4.936952, 0.010568], [7.326209, -0.10142, 0.010568], [7.342481, 2.404058, 0.010568], [2.287837, 2.424045, 0.010568], [2.275986, 4.945088, 0.010568], [1.011396, 1.151319, 1.74448], [8.616992, 1.171027, 1.815255], [8.618643, 3.662441, 1.815255], [3.520868, 3.698556, 1.815255], [6.051698, 1.131611, 1.815255], [2.287667, 2.34322, 3.549598], [2.275986, 4.945088, 3.772865], [4.793484, 2.488598, 3.549598], [7.407034, -0.10159, 3.549598], [7.261656, 2.404228, 3.549598], [8.144241, 2.110033, 12.784675], [2.581862, 3.225805, 12.784675], [9.557648, 4.135192, 12.784675], [6.524449, 0.192605, 12.784675], [1.011396, 1.151319, 13.007942], [2.275986, 4.945088, 10.979556], [4.32593, 3.430202, 11.050332], [6.320052, 1.936674, 11.050332], [8.348638, 0.365964, 11.050332], [7.81358, 3.930795, 11.050332], [6.58921, 0.144246, 9.245645], [1.011396, 1.151319, 9.245645], [8.07948, 2.158392, 9.245645], [2.533503, 3.161043, 9.245645], [9.606008, 4.199954, 9.245645], [8.348638, 0.365964, 7.440958], [2.755221, 1.401616, 7.440958], [2.275986, 4.945088, 7.511734], [4.32593, 3.430202, 7.440958], [6.320052, 1.936674, 7.440958], [2.581862, 3.225805, 5.706615], [9.557648, 4.135192, 5.706615], [6.524449, 0.192605, 5.706615], [1.011396, 1.151319, 5.483348], [8.144241, 2.110033, 5.706615], [2.203297, -0.124952, 14.941692], [7.346026, 4.872399, 14.941692], [4.805165, -0.113271, 14.718425], [4.793484, 2.488598, 14.941692], [4.877854, 4.956769, 14.941692], [3.560284, 1.133261, 16.676034], [6.050047, -1.359803, 16.676034], [3.522518, 6.18997, 16.676034], [6.069755, 3.680498, 16.74681], [6.087813, 6.229386, 16.676034], [4.793315, 2.407773, 0.010568], [4.797029, 4.956939, 0.010568], [2.284122, -0.125121, 0.010568], [7.346196, 4.953224, 0.010568], [4.805165, -0.113271, 0.010568], [6.069755, 3.680498, 1.74448], [6.087813, 6.229386, 1.815255], [3.560284, 1.133261, 1.815255], [6.050047, -1.359803, 1.815255], [3.522518, 6.18997, 1.815255], [7.346026, 4.872399, 3.549598], [4.805165, -0.113271, 3.772865], [9.851844, 5.017777, 3.549598], [4.877854, 4.956769, 3.549598], [2.203297, -0.124952, 3.549598], [3.085882, -0.419147, 12.784675], [7.640221, 5.754985, 12.784675], [4.499289, 1.606012, 12.784675], [3.995269, 5.250964, 12.784675], [6.069755, 3.680498, 13.007942], [4.805165, -0.113271, 10.979556], [6.85511, -1.628157, 11.050332], [3.790872, 6.995033, 11.050332], [5.819459, 5.424323, 11.050332], [2.755221, 1.401616, 11.050332], [4.060031, 5.202605, 9.245645], [6.069755, 3.680498, 9.245645], [3.021121, -0.370788, 9.245645], [7.591862, 5.690223, 9.245645], [4.547649, 1.670774, 9.245645], [5.819459, 5.424323, 7.440958], [7.81358, 3.930795, 7.440958], [4.805165, -0.113271, 7.511734], [6.85511, -1.628157, 7.440958], [3.790872, 6.995033, 7.440958], [7.640221, 5.754985, 5.706615], [4.499289, 1.606012, 5.706615], [3.995269, 5.250964, 5.706615], [6.069755, 3.680498, 5.483348], [3.085882, -0.419147, 5.706615]]}, "relaxed_by_dft_angstrom": {"symbols": ["Cu", "Cu", "Cu", "Cu", "Cu", "Cu", "Cu", "Cu", "Cu", "Cu", "Cu", "Cu", "Cu", "Cu", "Cu", "Cu", "Cu", "Cu", "Cu", "Cu", "Cu", "Cu", "Cu", "Cu", "Cu", "Cu", "Cu", "Cu", "Cu", "Cu", "Cu", "Cu", "Cu", "Cu", "Cu", "Cu", "Cu", "Cu", "Cu", "Cu", "Cu", "Cu", "Cu", "Cu", "Cu", "Cu", "Cu", "Cu", "Cu", "Cu", "Cu", "Cu", "Cu", "Cu", "Cu", "Cu", "Cu", "Cu", "Cu", "Cu", "Cu", "Cu", "Cu", "Cu", "Cu", "Cu", "Cu", "Cu", "Cu", "Cu", "Cu", "Cu", "Cu", "Cu", "Cu", "Cu", "Cu", "Cu", "Cu", "Cu", "Cu", "Cu", "Cu", "Cu", "Cu", "Cu", "Cu", "Cu", "Cu", "Cu", "Cu", "Cu", "Cu", "Cu", "Cu", "Cu", "Cu", "Cu", "Cu", "Cu"], "cell": [[7.587539, -2.52918, 0.0], [2.52918, 7.587539, 0.0], [0.0, 0.0, 18.470154]], "positions": [[7.261656, 2.404228, 14.941692], [2.287667, 2.34322, 14.941692], [2.275986, 4.945088, 14.718425], [9.851844, 5.017777, 14.941692], [7.407034, -0.10159, 14.941692], [8.618643, 3.662441, 16.676035], [3.520868, 3.698556, 16.676035], [6.051698, 1.131611, 16.676035], [1.011396, 1.151319, 16.74681], [8.616992, 1.171027, 16.676035], [9.851674, 4.936952, 0.010568], [7.326209, -0.10142, 0.010568], [7.342481, 2.404058, 0.010568], [2.287836, 2.424045, 0.010568], [2.275986, 4.945088, 0.010568], [1.011396, 1.151319, 1.744479], [8.616992, 1.171027, 1.815255], [8.618643, 3.662441, 1.815255], [3.520868, 3.698556, 1.815255], [6.051698, 1.131611, 1.815255], [2.287667, 2.34322, 3.549598], [2.275986, 4.945088, 3.772865], [4.793484, 2.488598, 3.549598], [7.407034, -0.10159, 3.549598], [7.261656, 2.404228, 3.549598], [8.144241, 2.110032, 12.784675], [2.581862, 3.225805, 12.784675], [9.557649, 4.135192, 12.784675], [6.524449, 0.192605, 12.784675], [1.011396, 1.151319, 13.007942], [2.275986, 4.945088, 10.979556], [4.32593, 3.430202, 11.050332], [6.320052, 1.936674, 11.050332], [8.348638, 0.365964, 11.050332], [7.81358, 3.930795, 11.050332], [6.58921, 0.144246, 9.245645], [1.011396, 1.151319, 9.245645], [8.07948, 2.158392, 9.245645], [2.533503, 3.161043, 9.245645], [9.606008, 4.199954, 9.245645], [8.348638, 0.365964, 7.440958], [2.755221, 1.401616, 7.440958], [2.275986, 4.945088, 7.511733], [4.32593, 3.430202, 7.440958], [6.320052, 1.936674, 7.440958], [2.581862, 3.225805, 5.706615], [9.557649, 4.135192, 5.706615], [6.524449, 0.192605, 5.706615], [1.011396, 1.151319, 5.483348], [8.144241, 2.110032, 5.706615], [2.203297, -0.124952, 14.941692], [7.346026, 4.872399, 14.941692], [4.805165, -0.113271, 14.718425], [4.793484, 2.488598, 14.941692], [4.877854, 4.956769, 14.941692], [3.560283, 1.133261, 16.676035], [6.050047, -1.359803, 16.676035], [3.522518, 6.18997, 16.676035], [6.069755, 3.680498, 16.74681], [6.087813, 6.229386, 16.676035], [4.793315, 2.407773, 0.010568], [4.797029, 4.956939, 0.010568], [2.284122, -0.125122, 0.010568], [7.346196, 4.953224, 0.010568], [4.805165, -0.113271, 0.010568], [6.069755, 3.680498, 1.744479], [6.087813, 6.229386, 1.815255], [3.560283, 1.133261, 1.815255], [6.050047, -1.359803, 1.815255], [3.522518, 6.18997, 1.815255], [7.346026, 4.872399, 3.549598], [4.805165, -0.113271, 3.772865], [9.851844, 5.017777, 3.549598], [4.877854, 4.956769, 3.549598], [2.203297, -0.124952, 3.549598], [3.085882, -0.419147, 12.784675], [7.640221, 5.754985, 12.784675], [4.499289, 1.606012, 12.784675], [3.995269, 5.250964, 12.784675], [6.069755, 3.680498, 13.007942], [4.805165, -0.113271, 10.979556], [6.85511, -1.628158, 11.050332], [3.790872, 6.995033, 11.050332], [5.819459, 5.424323, 11.050332], [2.755221, 1.401616, 11.050332], [4.060031, 5.202605, 9.245645], [6.069755, 3.680498, 9.245645], [3.02112, -0.370788, 9.245645], [7.591862, 5.690223, 9.245645], [4.547648, 1.670774, 9.245645], [5.819459, 5.424323, 7.440958], [7.81358, 3.930795, 7.440958], [4.805165, -0.113271, 7.511733], [6.85511, -1.628158, 7.440958], [3.790872, 6.995033, 7.440958], [7.640221, 5.754985, 5.706615], [4.499289, 1.606012, 5.706615], [3.995269, 5.250964, 5.706615], [6.069755, 3.680498, 5.483348], [3.085882, -0.419147, 5.706615]]}}, {"cell": "Σ5(100) twist boundary with one Tl", "site": "in place of one Cu, 0.0 Å from site 2, 12 neighbours at 2.69–2.74 Å and the next at 3.49", "energy_from_the_grain_eV": -0.868, "k_mesh": [4, 4, 2], "energy_eV": -667943.3474393067, "stress_GPa": [[0.5735, 0.0, 0.0], [0.0, 0.5735, -0.0], [0.0, -0.0, -1.0539]], "total_site_moment_bohr_magnetons": 0.0, "start_made_by": "relaxation in the learned potential PET-OMat", "start_angstrom": {"symbols": ["Cu", "Cu", "Cu", "Cu", "Cu", "Cu", "Cu", "Cu", "Cu", "Cu", "Cu", "Cu", "Cu", "Cu", "Cu", "Cu", "Cu", "Cu", "Cu", "Cu", "Cu", "Tl", "Cu", "Cu", "Cu", "Cu", "Cu", "Cu", "Cu", "Cu", "Cu", "Cu", "Cu", "Cu", "Cu", "Cu", "Cu", "Cu", "Cu", "Cu", "Cu", "Cu", "Cu", "Cu", "Cu", "Cu", "Cu", "Cu", "Cu", "Cu", "Cu", "Cu", "Cu", "Cu", "Cu", "Cu", "Cu", "Cu", "Cu", "Cu", "Cu", "Cu", "Cu", "Cu", "Cu", "Cu", "Cu", "Cu", "Cu", "Cu", "Cu", "Cu", "Cu", "Cu", "Cu", "Cu", "Cu", "Cu", "Cu", "Cu", "Cu", "Cu", "Cu", "Cu", "Cu", "Cu", "Cu", "Cu", "Cu", "Cu", "Cu", "Cu", "Cu", "Cu", "Cu", "Cu", "Cu", "Cu", "Cu", "Cu"], "cell": [[7.587539, -2.52918, 0.0], [2.52918, 7.587539, 0.0], [0.0, 0.0, 18.470154]], "positions": [[7.261254, 2.406893, 14.934502], [2.289188, 2.345569, 14.934502], [2.276703, 4.948557, 14.716858], [9.851757, 5.022365, 14.934502], [7.412055, -0.097814, 14.932355], [8.620574, 3.666345, 16.660293], [3.520371, 3.70159, 16.660293], [6.049995, 1.133425, 16.652178], [1.012113, 1.154788, 16.726287], [8.617275, 1.175709, 16.660293], [9.856741, 4.951417, -0.022858], [7.316722, -0.098367, -0.022647], [7.332202, 2.411876, -0.022858], [2.284204, 2.416517, -0.022858], [2.276703, 4.948557, -0.011702], [1.012113, 1.154788, 1.723299], [8.574944, 1.150666, 1.74243], [8.595531, 3.708675, 1.74243], [3.545414, 3.65926, 1.74243], [6.030478, 1.145066, 1.792101], [2.273871, 2.22741, 3.578851], [2.276703, 4.948557, 3.794855], [4.737161, 2.482967, 3.545845], [7.398652, -0.04108, 3.545845], [7.143095, 2.422209, 3.578851], [8.148002, 2.113238, 12.789318], [2.582842, 3.232318, 12.789318], [9.558103, 4.135617, 12.789318], [6.524258, 0.200674, 12.78898], [1.012113, 1.154788, 13.010668], [2.276703, 4.948557, 10.990282], [4.325192, 3.434471, 11.064961], [6.321168, 1.943656, 11.067634], [8.350156, 0.370888, 11.064961], [7.815753, 3.933463, 11.064961], [6.58725, 0.147949, 9.279375], [1.012113, 1.154788, 9.274394], [8.080631, 2.160782, 9.26737], [2.535298, 3.164946, 9.26737], [9.605647, 4.202988, 9.26737], [8.343423, 0.359817, 7.484047], [2.770573, 1.39296, 7.485997], [2.276703, 4.948557, 7.532803], [4.336264, 3.427739, 7.484047], [6.308645, 1.925507, 7.485997], [2.574799, 3.16128, 5.787296], [9.566146, 4.206654, 5.787296], [6.524906, 0.1718, 5.725891], [1.012113, 1.154788, 5.525974], [8.076965, 2.121281, 5.787296], [2.19971, -0.121791, 14.932355], [7.347051, 4.871564, 14.932355], [4.805883, -0.109802, 14.708988], [4.793894, 2.49637, 14.932355], [4.879691, 4.961042, 14.934502], [3.562655, 1.13431, 16.652178], [6.04911, -1.353915, 16.652178], [3.52367, 6.192225, 16.660293], [6.070473, 3.683967, 16.726287], [6.09095, 6.23451, 16.652178], [4.794447, 2.401037, -0.022647], [4.808743, 4.956058, -0.022858], [2.295043, -0.121238, -0.022647], [7.346498, 4.966897, -0.022647], [4.805883, -0.109802, -0.016737], [6.070473, 3.683967, 1.723299], [6.110467, 6.222868, 1.792101], [3.551014, 1.114793, 1.792101], [6.060751, -1.334398, 1.792101], [3.566001, 6.217269, 1.74243], [7.403784, 4.884967, 3.545845], [4.805883, -0.109802, 3.775256], [9.867074, 5.140525, 3.578851], [4.997851, 4.945726, 3.578851], [2.213113, -0.178524, 3.545845], [3.087507, -0.420279, 12.78898], [7.645539, 5.759361, 12.78898], [4.495406, 1.608573, 12.78898], [3.992943, 5.254696, 12.789318], [6.070473, 3.683967, 13.010668], [4.805883, -0.109802, 11.000214], [6.859341, -1.625087, 11.067634], [3.790789, 6.997046, 11.064961], [5.819778, 5.424278, 11.067634], [2.752424, 1.405483, 11.067634], [4.060314, 5.207152, 9.26737], [6.070473, 3.683967, 9.274394], [3.024515, -0.367554, 9.279375], [7.592814, 5.696369, 9.279375], [4.548131, 1.671566, 9.279375], [5.8323, 5.442427, 7.485997], [7.804682, 3.940196, 7.484047], [4.805883, -0.109802, 7.540189], [6.841192, -1.612565, 7.485997], [3.797522, 7.008118, 7.484047], [7.616664, 5.758714, 5.725891], [4.524281, 1.609221, 5.725891], [4.06398, 5.246653, 5.787296], [6.070473, 3.683967, 5.525974], [3.086859, -0.391404, 5.725891]]}, "relaxed_by_dft_angstrom": {"symbols": ["Cu", "Cu", "Cu", "Cu", "Cu", "Cu", "Cu", "Cu", "Cu", "Cu", "Cu", "Cu", "Cu", "Cu", "Cu", "Cu", "Cu", "Cu", "Cu", "Cu", "Cu", "Tl", "Cu", "Cu", "Cu", "Cu", "Cu", "Cu", "Cu", "Cu", "Cu", "Cu", "Cu", "Cu", "Cu", "Cu", "Cu", "Cu", "Cu", "Cu", "Cu", "Cu", "Cu", "Cu", "Cu", "Cu", "Cu", "Cu", "Cu", "Cu", "Cu", "Cu", "Cu", "Cu", "Cu", "Cu", "Cu", "Cu", "Cu", "Cu", "Cu", "Cu", "Cu", "Cu", "Cu", "Cu", "Cu", "Cu", "Cu", "Cu", "Cu", "Cu", "Cu", "Cu", "Cu", "Cu", "Cu", "Cu", "Cu", "Cu", "Cu", "Cu", "Cu", "Cu", "Cu", "Cu", "Cu", "Cu", "Cu", "Cu", "Cu", "Cu", "Cu", "Cu", "Cu", "Cu", "Cu", "Cu", "Cu", "Cu"], "cell": [[7.587539, -2.52918, 0.0], [2.52918, 7.587539, 0.0], [0.0, 0.0, 18.470154]], "positions": [[7.261254, 2.406892, 14.934502], [2.289188, 2.345569, 14.934502], [2.276703, 4.948557, 14.716858], [9.851757, 5.022365, 14.934502], [7.412055, -0.097814, 14.932355], [8.620574, 3.666344, 16.660293], [3.520371, 3.70159, 16.660293], [6.049995, 1.133425, 16.652178], [1.012113, 1.154788, 16.726287], [8.617275, 1.175709, 16.660293], [9.856741, 4.951417, -0.022858], [7.316722, -0.098367, -0.022647], [7.332202, 2.411876, -0.022858], [2.284204, 2.416517, -0.022858], [2.276703, 4.948557, -0.011702], [1.012113, 1.154788, 1.723299], [8.574944, 1.150666, 1.74243], [8.595531, 3.708675, 1.74243], [3.545414, 3.659259, 1.74243], [6.030478, 1.145066, 1.792101], [2.273871, 2.22741, 3.578851], [2.276703, 4.948557, 3.794855], [4.737161, 2.482967, 3.545845], [7.398652, -0.041081, 3.545845], [7.143095, 2.422209, 3.578851], [8.148002, 2.113238, 12.789318], [2.582842, 3.232317, 12.789318], [9.558103, 4.135617, 12.789318], [6.524258, 0.200674, 12.78898], [1.012113, 1.154788, 13.010668], [2.276703, 4.948557, 10.990282], [4.325192, 3.434471, 11.064961], [6.321168, 1.943656, 11.067634], [8.350156, 0.370888, 11.064961], [7.815753, 3.933463, 11.064961], [6.58725, 0.147949, 9.279375], [1.012113, 1.154788, 9.274394], [8.080631, 2.160782, 9.26737], [2.535298, 3.164946, 9.26737], [9.605647, 4.202988, 9.26737], [8.343423, 0.359817, 7.484047], [2.770573, 1.39296, 7.485997], [2.276703, 4.948557, 7.532803], [4.336264, 3.427738, 7.484047], [6.308645, 1.925507, 7.485997], [2.574799, 3.16128, 5.787296], [9.566146, 4.206654, 5.787296], [6.524906, 0.171799, 5.725891], [1.012113, 1.154788, 5.525974], [8.076965, 2.121281, 5.787296], [2.19971, -0.121791, 14.932355], [7.347051, 4.871564, 14.932355], [4.805883, -0.109802, 14.708988], [4.793894, 2.49637, 14.932355], [4.879691, 4.961042, 14.934502], [3.562655, 1.13431, 16.652178], [6.04911, -1.353915, 16.652178], [3.52367, 6.192225, 16.660293], [6.070473, 3.683967, 16.726287], [6.09095, 6.234509, 16.652178], [4.794447, 2.401037, -0.022647], [4.808743, 4.956058, -0.022858], [2.295043, -0.121238, -0.022647], [7.346498, 4.966897, -0.022647], [4.805883, -0.109802, -0.016737], [6.070473, 3.683967, 1.723299], [6.110467, 6.222868, 1.792101], [3.551014, 1.114793, 1.792101], [6.060751, -1.334398, 1.792101], [3.566001, 6.217268, 1.74243], [7.403784, 4.884967, 3.545845], [4.805883, -0.109802, 3.775256], [9.867074, 5.140525, 3.578851], [4.997851, 4.945725, 3.578851], [2.213113, -0.178524, 3.545845], [3.087507, -0.420279, 12.78898], [7.645539, 5.759361, 12.78898], [4.495406, 1.608573, 12.78898], [3.992943, 5.254696, 12.789318], [6.070473, 3.683967, 13.010668], [4.805883, -0.109802, 11.000214], [6.859341, -1.625087, 11.067634], [3.790789, 6.997046, 11.064961], [5.819778, 5.424278, 11.067634], [2.752424, 1.405483, 11.067634], [4.060314, 5.207152, 9.26737], [6.070473, 3.683967, 9.274394], [3.024515, -0.367554, 9.279375], [7.592814, 5.696369, 9.279375], [4.548131, 1.671565, 9.279375], [5.8323, 5.442427, 7.485997], [7.804682, 3.940196, 7.484047], [4.805883, -0.109802, 7.540189], [6.841192, -1.612565, 7.485997], [3.797522, 7.008118, 7.484047], [7.616664, 5.758713, 5.725891], [4.524281, 1.609221, 5.725891], [4.06398, 5.246653, 5.787296], [6.070473, 3.683967, 5.525974], [3.086859, -0.391404, 5.725891]]}}, {"cell": "Σ5(100) twist boundary with one Tl", "site": "in place of one Cu, 0.2 Å from site 4, 12 neighbours at 2.70–2.73 Å and the next at 3.49", "energy_from_the_grain_eV": -0.847, "k_mesh": [4, 4, 2], "energy_eV": -667943.3267826564, "stress_GPa": [[0.0748, 0.0, 0.0], [0.0, 0.0748, -0.0], [0.0, -0.0, -1.0467]], "total_site_moment_bohr_magnetons": 0.0, "start_made_by": "relaxation in the learned potential PET-OMat", "start_angstrom": {"symbols": ["Cu", "Cu", "Cu", "Cu", "Cu", "Cu", "Cu", "Cu", "Cu", "Cu", "Cu", "Cu", "Cu", "Cu", "Cu", "Cu", "Cu", "Cu", "Cu", "Cu", "Cu", "Cu", "Cu", "Cu", "Cu", "Cu", "Cu", "Cu", "Cu", "Cu", "Cu", "Cu", "Cu", "Cu", "Cu", "Cu", "Cu", "Cu", "Cu", "Cu", "Cu", "Cu", "Cu", "Cu", "Cu", "Cu", "Cu", "Cu", "Cu", "Cu", "Cu", "Cu", "Cu", "Cu", "Cu", "Cu", "Cu", "Cu", "Cu", "Cu", "Cu", "Cu", "Cu", "Cu", "Cu", "Cu", "Cu", "Cu", "Cu", "Cu", "Cu", "Cu", "Cu", "Cu", "Cu", "Cu", "Cu", "Cu", "Cu", "Cu", "Cu", "Cu", "Cu", "Cu", "Cu", "Cu", "Cu", "Cu", "Cu", "Cu", "Cu", "Cu", "Tl", "Cu", "Cu", "Cu", "Cu", "Cu", "Cu", "Cu"], "cell": [[7.587539, -2.52918, 0.0], [2.52918, 7.587539, 0.0], [0.0, 0.0, 18.470154]], "positions": [[7.257076, 2.407711, 14.975495], [2.288369, 2.34139, 14.975495], [2.276703, 4.948557, 14.751694], [9.852577, 5.026543, 14.975495], [7.408321, -0.096404, 14.972889], [8.621699, 3.665737, 16.694158], [3.519247, 3.702197, 16.694158], [6.050157, 1.133074, 16.699758], [1.012113, 1.154787, 16.76595], [8.617882, 1.176833, 16.694158], [9.85658, 4.937243, 0.017335], [7.33197, -0.098457, 0.017718], [7.346376, 2.411714, 0.017335], [2.284366, 2.43069, 0.017335], [2.276703, 4.948557, 0.022437], [1.012113, 1.154787, 1.760882], [8.614359, 1.170589, 1.815903], [8.615454, 3.669261, 1.815903], [3.525491, 3.698673, 1.815903], [6.071335, 1.156821, 1.795309], [2.259975, 2.379641, 3.526372], [2.276703, 4.948557, 3.764041], [4.777663, 2.482313, 3.601467], [7.397999, -0.081583, 3.601467], [7.295326, 2.436105, 3.526372], [8.145251, 2.114196, 12.832586], [2.581884, 3.229565, 12.832586], [9.559061, 4.138368, 12.832586], [6.522669, 0.19895, 12.826439], [1.012113, 1.154787, 13.050111], [2.276703, 4.948557, 11.041176], [4.320465, 3.43402, 11.110959], [6.320277, 1.944039, 11.103207], [8.349706, 0.375615, 11.110959], [7.820481, 3.933913, 11.110959], [6.614907, 0.166724, 9.313307], [1.012113, 1.154787, 9.322249], [8.095102, 2.190067, 9.301886], [2.506013, 3.179416, 9.301886], [9.634932, 4.188517, 9.301886], [8.252483, 0.426928, 7.43634], [2.615833, 1.472809, 7.50614], [2.276703, 4.948557, 7.550122], [4.269152, 3.336798, 7.43634], [6.388494, 2.080247, 7.50614], [2.456136, 3.252528, 5.724072], [9.68481, 4.115406, 5.724072], [6.059221, 1.154037, 5.260204], [1.012113, 1.154787, 5.506307], [8.168214, 2.239944, 5.724072], [2.203445, -0.123202, 14.972889], [7.348462, 4.875298, 14.972889], [4.805883, -0.109803, 14.751508], [4.792484, 2.492635, 14.972889], [4.88387, 4.960223, 14.975495], [3.563006, 1.134471, 16.699758], [6.04876, -1.354077, 16.699758], [3.523063, 6.1911, 16.694158], [6.070473, 3.683967, 16.76595], [6.090789, 6.234859, 16.699758], [4.794538, 2.416285, 0.017718], [4.79457, 4.956219, 0.017335], [2.279795, -0.121148, 0.017718], [7.346408, 4.951649, 0.017718], [4.805883, -0.109803, 0.03415], [6.070473, 3.683967, 1.760882], [6.069611, 6.211113, 1.795309], [3.539259, 1.155649, 1.795309], [6.072506, -1.375255, 1.795309], [3.526587, 6.197345, 1.815903], [7.363283, 4.88562, 3.601467], [4.805883, -0.109803, 3.523271], [9.88097, 4.988293, 3.526372], [4.84562, 4.931829, 3.526372], [2.213767, -0.138023, 3.601467], [3.089097, -0.418555, 12.826439], [7.643815, 5.76095, 12.826439], [4.49713, 1.606984, 12.826439], [3.995695, 5.253738, 12.832586], [6.070473, 3.683967, 13.050111], [4.805883, -0.109803, 11.026241], [6.859724, -1.624197, 11.103207], [3.79124, 6.992318, 11.110959], [5.820669, 5.423895, 11.103207], [2.752041, 1.404591, 11.103207], [4.045844, 5.177867, 9.301886], [6.070473, 3.683967, 9.322249], [2.996859, -0.38633, 9.313307], [7.61159, 5.668712, 9.313307], [4.529356, 1.699221, 9.313307], [5.752451, 5.287686, 7.50614], [7.871794, 4.031136, 7.43634], [4.805883, -0.109803, 7.286206], [6.995933, -1.692414, 7.50614], [3.888462, 6.941005, 7.43634], [8.598902, 6.224398, 5.260204], [3.542043, 1.143536, 5.260204], [3.972732, 5.127989, 5.724072], [6.070473, 3.683967, 5.506307], [3.552545, -1.373642, 5.260204]]}, "relaxed_by_dft_angstrom": {"symbols": ["Cu", "Cu", "Cu", "Cu", "Cu", "Cu", "Cu", "Cu", "Cu", "Cu", "Cu", "Cu", "Cu", "Cu", "Cu", "Cu", "Cu", "Cu", "Cu", "Cu", "Cu", "Cu", "Cu", "Cu", "Cu", "Cu", "Cu", "Cu", "Cu", "Cu", "Cu", "Cu", "Cu", "Cu", "Cu", "Cu", "Cu", "Cu", "Cu", "Cu", "Cu", "Cu", "Cu", "Cu", "Cu", "Cu", "Cu", "Cu", "Cu", "Cu", "Cu", "Cu", "Cu", "Cu", "Cu", "Cu", "Cu", "Cu", "Cu", "Cu", "Cu", "Cu", "Cu", "Cu", "Cu", "Cu", "Cu", "Cu", "Cu", "Cu", "Cu", "Cu", "Cu", "Cu", "Cu", "Cu", "Cu", "Cu", "Cu", "Cu", "Cu", "Cu", "Cu", "Cu", "Cu", "Cu", "Cu", "Cu", "Cu", "Cu", "Cu", "Cu", "Tl", "Cu", "Cu", "Cu", "Cu", "Cu", "Cu", "Cu"], "cell": [[7.587539, -2.52918, 0.0], [2.52918, 7.587539, 0.0], [0.0, 0.0, 18.470154]], "positions": [[7.257076, 2.407711, 14.975495], [2.288369, 2.34139, 14.975495], [2.276703, 4.948557, 14.751694], [9.852577, 5.026543, 14.975495], [7.408321, -0.096404, 14.972889], [8.621699, 3.665737, 16.694158], [3.519247, 3.702197, 16.694158], [6.050157, 1.133074, 16.699758], [1.012113, 1.154787, 16.76595], [8.617882, 1.176833, 16.694158], [9.85658, 4.937243, 0.017335], [7.33197, -0.098458, 0.017718], [7.346376, 2.411714, 0.017335], [2.284366, 2.43069, 0.017335], [2.276703, 4.948557, 0.022437], [1.012113, 1.154787, 1.760882], [8.614359, 1.170589, 1.815903], [8.615454, 3.66926, 1.815903], [3.525491, 3.698673, 1.815903], [6.071335, 1.156821, 1.795309], [2.259975, 2.37964, 3.526372], [2.276703, 4.948557, 3.764041], [4.777663, 2.482313, 3.601467], [7.397999, -0.081583, 3.601467], [7.295326, 2.436105, 3.526372], [8.145251, 2.114196, 12.832586], [2.581884, 3.229565, 12.832586], [9.559061, 4.138368, 12.832586], [6.522669, 0.19895, 12.826439], [1.012113, 1.154787, 13.050111], [2.276703, 4.948557, 11.041176], [4.320465, 3.43402, 11.110959], [6.320277, 1.944039, 11.103207], [8.349706, 0.375615, 11.110959], [7.820481, 3.933913, 11.110959], [6.614907, 0.166724, 9.313307], [1.012113, 1.154787, 9.322249], [8.095102, 2.190067, 9.301886], [2.506013, 3.179416, 9.301886], [9.634932, 4.188517, 9.301886], [8.252483, 0.426928, 7.43634], [2.615833, 1.472809, 7.50614], [2.276703, 4.948557, 7.550122], [4.269152, 3.336798, 7.43634], [6.388494, 2.080247, 7.50614], [2.456136, 3.252528, 5.724072], [9.68481, 4.115405, 5.724072], [6.059221, 1.154037, 5.260204], [1.012113, 1.154787, 5.506307], [8.168214, 2.239944, 5.724072], [2.203445, -0.123202, 14.972889], [7.348462, 4.875298, 14.972889], [4.805883, -0.109803, 14.751508], [4.792484, 2.492635, 14.972889], [4.88387, 4.960222, 14.975495], [3.563006, 1.134471, 16.699758], [6.04876, -1.354077, 16.699758], [3.523063, 6.1911, 16.694158], [6.070473, 3.683967, 16.76595], [6.090789, 6.234859, 16.699758], [4.794538, 2.416285, 0.017718], [4.79457, 4.956219, 0.017335], [2.279795, -0.121148, 0.017718], [7.346408, 4.951649, 0.017718], [4.805883, -0.109803, 0.03415], [6.070473, 3.683967, 1.760882], [6.069611, 6.211113, 1.795309], [3.539259, 1.155649, 1.795309], [6.072506, -1.375255, 1.795309], [3.526587, 6.197345, 1.815903], [7.363283, 4.88562, 3.601467], [4.805883, -0.109803, 3.523271], [9.88097, 4.988293, 3.526372], [4.84562, 4.931829, 3.526372], [2.213767, -0.138023, 3.601467], [3.089097, -0.418555, 12.826439], [7.643815, 5.76095, 12.826439], [4.49713, 1.606983, 12.826439], [3.995695, 5.253738, 12.832586], [6.070473, 3.683967, 13.050111], [4.805883, -0.109803, 11.026241], [6.859724, -1.624197, 11.103207], [3.79124, 6.992318, 11.110959], [5.820669, 5.423895, 11.103207], [2.752041, 1.404591, 11.103207], [4.045844, 5.177867, 9.301886], [6.070473, 3.683967, 9.322249], [2.996859, -0.38633, 9.313307], [7.61159, 5.668712, 9.313307], [4.529356, 1.699221, 9.313307], [5.752451, 5.287686, 7.50614], [7.871794, 4.031136, 7.43634], [4.805883, -0.109803, 7.286206], [6.995933, -1.692414, 7.50614], [3.888462, 6.941005, 7.43634], [8.598902, 6.224398, 5.260204], [3.542043, 1.143535, 5.260204], [3.972732, 5.127989, 5.724072], [6.070473, 3.683967, 5.506307], [3.552545, -1.373642, 5.260204]]}}], "run_times": ["r²SCAN equation of state in the DFT code (1 atoms): 16 s on 16 vCPUs (Intel Xeon).", "vibrations with the learned potential PET-OMat (108 atoms): 66 s on 16 vCPUs (Intel Xeon).", "search for sites, and vibrations, with the learned potential PET-OMat, 4 runs (88 to 108 atoms): 83 to 331 s each on 16 vCPUs (AMD EPYC, Intel Xeon).", "r²SCAN relaxation, 13 runs (88 to 108 atoms): 35 to 607 s each on 16 vCPUs (AMD EPYC, Intel Xeon).", "search for the boundary's structure with the learned potential PET-OMat, 3 runs (88 to 100 atoms): 44 to 54 s each on 16 vCPUs (Intel Xeon)."]}